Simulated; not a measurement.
{"material": "Nb in Ti at 600 K", "family": "solutes at the grain boundaries of liners, plugs and other chip metals", "design": {"metal": "Ti", "solute": "Nb", "kelvin": 600}, "subject": "A solute's segregation to high-angle grain boundaries of a metal", "method": "The DFT code: r²SCAN with PAW at 420 eV and Gaussian smearing of 0.2 eV, extrapolated to none, with spin where the host is Co, and a starting spin on solutes that may keep one. One solute lies in a crystal of 96 to 128 atoms, or at one of three high-angle boundaries in a periodic bicrystal of 80 to 112. The learned potential PET-OMat (or PET-MAD, for Ti, and for O and F in Co, Mo and W) picks up to four sites at each, and DFT relaxes them. The boundaries' widths, the harmonic vibrations and the thermal expansion come from such a potential. White and Coghlan's isotherm combines the sites. Each energy is corrected, from DFT's stress, for the strain that the cell would release if the grain could swell or the boundary widen. The boundary's stiffness is the potential's.", "check_against_measurements": {"summary": "No usable free energy of one solute was found measured in any of these metals, so the checks are on others. On fourteen pairs in Cu, Ni, Al, Pt and Nb, the change between two solutes was 0.28 eV off, against 0.46 for predicting no change, and on ten in Fe it was 0.55 against 0.35, mostly since P and S were 1.1 and 0.7 eV too strong, with nearly every large change in the right direction. The measured values were about 0.6 of ours, so the error grows with the strength. Four pairs in hcp metals were checked, which is too few for a verdict. Ca and Y in Mg (−0.37 and −0.25 eV) were near the −0.32 and −0.27 that we derived from single boundaries' profiles (Mouhib 2024, whose own value from the peak is about −0.16, and Robson 2016). Co and Cr in Zr were too strong by 1.2 and 0.5 eV, against tracer diffusion's −0.07 and 0 (Corvalán Moya 2007), and the cause is unchecked. In an as-grown Ru film, which needn't be at equilibrium, one impurity that segregates in our calculation wasn't enriched at the boundaries (Wang and co-workers). Nothing checks the deepest site or the added volume, and the clean boundaries' energies, which the reports print, failed a check against hot metals, by threefold in W and Mo.", "properties": {"free energy of segregation to the boundaries": {"bar": "unchecked", "least_change_taken_as_resolved": "0.7 eV"}}, "failed": {"a clean boundary's energy": "an error in a change of 0.60 in the logarithm, against a bar of 0.30 and 0.50 for predicting no change"}}, "limits": "Three ordered boundaries stand for a polycrystal's. The sites fill independently, so solutes neither attract nor repel one another, beyond their own images 5 to 10 Å away. Whether the solute would dissolve or precipitate isn't tested. A site is set aside if the boundary rebuilds around it and stays so without the solute. In the small cell one grain can slide about 1 Å towards a solute. Such sites are kept, and their number is rough. A solute with no preference comes out near −0.05 eV, since the sites that are counted can make several monolayers. The boundaries in Ti, hcp Co and Au include twins or other boundaries of low energy, since some that are more general rebuild in the potential. r²SCAN in the DFT code gives hcp Co a fault of −75 mJ/m², against a measured 27 (Korner 1983), and magnetises Pd, which is held nonmagnetic here. The causes are unchecked. A solute with spin starts from one state in each cell, and no lower one is sought. In test cells of non-magnetic metals, of which only Cu's had a grain boundary, other starts lowered none by more than 0.13 eV, except Co in Au (0.7 eV). At the twist boundaries of Ti and hcp Co, the k-mesh lacks some of the cell's symmetry along its long axis, which the DFT code may warn of. The effect wasn't measured.", "values": [{"property": "volume that one dissolved atom adds", "value": 1.229, "unit": "Å³"}, {"property": "free energy of segregation to the boundaries", "value": -0.241, "unit": "eV"}, {"property": "segregation energy at the deepest site that was calculated", "value": -0.323, "unit": "eV"}], "free_energy_of_segregation_eV_by_kelvin": {"400": -0.247, "500": -0.243, "600": -0.241, "700": -0.241, "800": -0.243, "900": -0.246}, "report": "Ti is hcp here, with a = 2.935 Å, c = 4.637 Å and a bulk modulus of 118 GPa.\nIn the grain, Nb (in place of one Ti, 12 neighbours at 2.89–2.94 Å and the next at 4.10) changes the volume by +1.23 Å³, or +7% of one Ti atom's. The learned potential PET-MAD relaxed that cell, and r²SCAN relaxed it further.\nThe energy to move one Nb from the grain to each site, without vibrations, so that a negative one attracts it. The learned potential PET-MAD picked and first relaxed these sites, and r²SCAN in the DFT code relaxed them further wherever its forces asked for that. A site's number names a place in that clean boundary, and is the same for every solute in this metal. Its count can take in other sites that are nearly alike.\n  Σ13(31-40) tilt, clean 0.84 J/m² at 0 K:\n    -0.32 eV, counted as 6.1 sites/nm² (in place of one Ti, 0.1 Å from site 1, 3 neighbours at 2.36–2.63 Å and the next at 2.90)\n    -0.32 eV, counted as 4.1 sites/nm² (in place of one Ti, 0.1 Å from site 5, 12 neighbours at 2.36–3.34 Å and the next at 3.66)\n    -0.27 eV, counted as 2.0 sites/nm² (in place of one Ti, 0.1 Å from site 2, 3 neighbours at 2.36–2.61 Å and the next at 2.84)\n  (10-11) twin, clean 0.12 J/m² at 0 K:\n    -0.09 eV, counted as 12.9 sites/nm² (in place of one Ti, 0.1 Å from site 3, with like sites only 2.87 Å apart, 12 neighbours at 2.65–3.06 Å and the next at 3.92)\n    -0.06 eV, counted as 6.4 sites/nm² (in place of one Ti, 0.1 Å from site 1, with like sites only 2.94 Å apart, 13 neighbours at 2.74–3.14 Å and the next at 3.97)\n    -0.01 eV, counted as 38.7 sites/nm² (in place of one Ti, 0.0 Å from site 7, with like sites only 2.94 Å apart, 12 neighbours at 2.82–2.96 Å and the next at 4.03)\n  Σ7(0001) twist, clean 0.39 J/m² at 0 K:\n    -0.22 eV, counted as 23.0 sites/nm² (in place of one Ti, 0.0 Å from site 2, with like sites only 2.93 Å apart, 12 neighbours at 2.70–3.21 Å and the next at 3.86)\n    -0.18 eV, counted as 3.8 sites/nm² (in place of one Ti, 0.0 Å from site 1, with like sites only 2.60 Å apart, 10 neighbours at 2.59–3.01 Å and the next at 3.87)\n    -0.07 eV, counted as 34.5 sites/nm² (in place of one Ti, 0.0 Å from site 6, with like sites only 2.92 Å apart, 12 neighbours at 2.85–2.97 Å and the next at 4.04)\nTo the three boundaries together, at 600 K and a quarter of a monolayer, the free energy of segregation is -0.24 eV. It would be -0.26 without the vibrations and thermal expansion, which are the learned potential's, on the structures that it relaxed.", "cells": [{"cell": "clean grain", "k_mesh": [5, 5, 4], "energy_eV": -240419.26746947475, "stress_GPa": [[-0.0823, -0.0, 0.0], [-0.0, -0.0823, 0.0], [0.0, 0.0, -0.0944]], "total_site_moment_bohr_magnetons": 0.0, "start_made_by": "the ideal lattice", "start_angstrom": {"symbols": ["Ti", "Ti", "Ti", "Ti", "Ti", "Ti", "Ti", "Ti", "Ti", "Ti", "Ti", "Ti", "Ti", "Ti", "Ti", "Ti", "Ti", "Ti", "Ti", "Ti", "Ti", "Ti", "Ti", "Ti", "Ti", "Ti", "Ti", "Ti", "Ti", "Ti", "Ti", "Ti", "Ti", "Ti", "Ti", "Ti", "Ti", "Ti", "Ti", "Ti", "Ti", "Ti", "Ti", "Ti", "Ti", "Ti", "Ti", "Ti", "Ti", "Ti", "Ti", "Ti", "Ti", "Ti", "Ti", "Ti", "Ti", "Ti", "Ti", "Ti", "Ti", "Ti", "Ti", "Ti", "Ti", "Ti", "Ti", "Ti", "Ti", "Ti", "Ti", "Ti", "Ti", "Ti", "Ti", "Ti", "Ti", "Ti", "Ti", "Ti", "Ti", "Ti", "Ti", "Ti", "Ti", "Ti", "Ti", "Ti", "Ti", "Ti", "Ti", "Ti", "Ti", "Ti", "Ti", "Ti"], "cell": [[11.7404, 0.0, 0.0], [-5.8702, 10.167485, 0.0], [0.0, 0.0, 13.9107]], "positions": [[0.0, 0.0, 0.0], [0.0, 1.694581, 2.31845], [0.0, 0.0, 4.6369], [0.0, 1.694581, 6.95535], [0.0, 0.0, 9.2738], [0.0, 1.694581, 11.59225], [-1.46755, 2.541871, 0.0], [-1.46755, 4.236452, 2.31845], [-1.46755, 2.541871, 4.6369], [-1.46755, 4.236452, 6.95535], [-1.46755, 2.541871, 9.2738], [-1.46755, 4.236452, 11.59225], [-2.9351, 5.083742, 0.0], [-2.9351, 6.778323, 2.31845], [-2.9351, 5.083742, 4.6369], [-2.9351, 6.778323, 6.95535], [-2.9351, 5.083742, 9.2738], [-2.9351, 6.778323, 11.59225], [-4.40265, 7.625613, 0.0], [-4.40265, 9.320194, 2.31845], [-4.40265, 7.625613, 4.6369], [-4.40265, 9.320194, 6.95535], [-4.40265, 7.625613, 9.2738], [-4.40265, 9.320194, 11.59225], [2.9351, 0.0, 0.0], [2.9351, 1.694581, 2.31845], [2.9351, 0.0, 4.6369], [2.9351, 1.694581, 6.95535], [2.9351, 0.0, 9.2738], [2.9351, 1.694581, 11.59225], [1.46755, 2.541871, 0.0], [1.46755, 4.236452, 2.31845], [1.46755, 2.541871, 4.6369], [1.46755, 4.236452, 6.95535], [1.46755, 2.541871, 9.2738], [1.46755, 4.236452, 11.59225], [0.0, 5.083742, 0.0], [0.0, 6.778323, 2.31845], [0.0, 5.083742, 4.6369], [0.0, 6.778323, 6.95535], [0.0, 5.083742, 9.2738], [0.0, 6.778323, 11.59225], [-1.46755, 7.625613, 0.0], [-1.46755, 9.320194, 2.31845], [-1.46755, 7.625613, 4.6369], [-1.46755, 9.320194, 6.95535], [-1.46755, 7.625613, 9.2738], [-1.46755, 9.320194, 11.59225], [5.8702, 0.0, 0.0], [5.8702, 1.694581, 2.31845], [5.8702, 0.0, 4.6369], [5.8702, 1.694581, 6.95535], [5.8702, 0.0, 9.2738], [5.8702, 1.694581, 11.59225], [4.40265, 2.541871, 0.0], [4.40265, 4.236452, 2.31845], [4.40265, 2.541871, 4.6369], [4.40265, 4.236452, 6.95535], [4.40265, 2.541871, 9.2738], [4.40265, 4.236452, 11.59225], [2.9351, 5.083742, 0.0], [2.9351, 6.778323, 2.31845], [2.9351, 5.083742, 4.6369], [2.9351, 6.778323, 6.95535], [2.9351, 5.083742, 9.2738], [2.9351, 6.778323, 11.59225], [1.46755, 7.625613, 0.0], [1.46755, 9.320194, 2.31845], [1.46755, 7.625613, 4.6369], [1.46755, 9.320194, 6.95535], [1.46755, 7.625613, 9.2738], [1.46755, 9.320194, 11.59225], [8.8053, 0.0, 0.0], [8.8053, 1.694581, 2.31845], [8.8053, 0.0, 4.6369], [8.8053, 1.694581, 6.95535], [8.8053, 0.0, 9.2738], [8.8053, 1.694581, 11.59225], [7.33775, 2.541871, 0.0], [7.33775, 4.236452, 2.31845], [7.33775, 2.541871, 4.6369], [7.33775, 4.236452, 6.95535], [7.33775, 2.541871, 9.2738], [7.33775, 4.236452, 11.59225], [5.8702, 5.083742, 0.0], [5.8702, 6.778323, 2.31845], [5.8702, 5.083742, 4.6369], [5.8702, 6.778323, 6.95535], [5.8702, 5.083742, 9.2738], [5.8702, 6.778323, 11.59225], [4.40265, 7.625613, 0.0], [4.40265, 9.320194, 2.31845], [4.40265, 7.625613, 4.6369], [4.40265, 9.320194, 6.95535], [4.40265, 7.625613, 9.2738], [4.40265, 9.320194, 11.59225]]}, "relaxed_by_dft_angstrom": {"symbols": ["Ti", "Ti", "Ti", "Ti", "Ti", "Ti", "Ti", "Ti", "Ti", "Ti", "Ti", "Ti", "Ti", "Ti", "Ti", "Ti", "Ti", "Ti", "Ti", "Ti", "Ti", "Ti", "Ti", "Ti", "Ti", "Ti", "Ti", "Ti", "Ti", "Ti", "Ti", "Ti", "Ti", "Ti", "Ti", "Ti", "Ti", "Ti", "Ti", "Ti", "Ti", "Ti", "Ti", "Ti", "Ti", "Ti", "Ti", "Ti", "Ti", "Ti", "Ti", "Ti", "Ti", "Ti", "Ti", "Ti", "Ti", "Ti", "Ti", "Ti", "Ti", "Ti", "Ti", "Ti", "Ti", "Ti", "Ti", "Ti", "Ti", "Ti", "Ti", "Ti", "Ti", "Ti", "Ti", "Ti", "Ti", "Ti", "Ti", "Ti", "Ti", "Ti", "Ti", "Ti", "Ti", "Ti", "Ti", "Ti", "Ti", "Ti", "Ti", "Ti", "Ti", "Ti", "Ti", "Ti"], "cell": [[11.7404, 0.0, 0.0], [-5.8702, 10.167485, 0.0], [0.0, 0.0, 13.9107]], "positions": [[-0.0, -0.0, -0.0], [0.0, 1.694581, 2.31845], [-0.0, -0.0, 4.6369], [0.0, 1.694581, 6.95535], [-0.0, -0.0, 9.2738], [0.0, 1.694581, 11.59225], [-1.46755, 2.541871, -0.0], [-1.46755, 4.236452, 2.31845], [-1.46755, 2.541871, 4.6369], [-1.46755, 4.236452, 6.95535], [-1.46755, 2.541871, 9.2738], [-1.46755, 4.236452, 11.59225], [-2.9351, 5.083742, -0.0], [-2.9351, 6.778323, 2.31845], [-2.9351, 5.083742, 4.6369], [-2.9351, 6.778323, 6.95535], [-2.9351, 5.083742, 9.2738], [-2.9351, 6.778323, 11.59225], [-4.40265, 7.625613, -0.0], [-4.40265, 9.320194, 2.31845], [-4.40265, 7.625613, 4.6369], [-4.40265, 9.320194, 6.95535], [-4.40265, 7.625613, 9.2738], [-4.40265, 9.320194, 11.59225], [2.9351, -0.0, -0.0], [2.9351, 1.694581, 2.31845], [2.9351, -0.0, 4.6369], [2.9351, 1.694581, 6.95535], [2.9351, -0.0, 9.2738], [2.9351, 1.694581, 11.59225], [1.46755, 2.541871, -0.0], [1.46755, 4.236452, 2.31845], [1.46755, 2.541871, 4.6369], [1.46755, 4.236452, 6.95535], [1.46755, 2.541871, 9.2738], [1.46755, 4.236452, 11.59225], [-0.0, 5.083742, -0.0], [-0.0, 6.778323, 2.31845], [-0.0, 5.083742, 4.6369], [-0.0, 6.778323, 6.95535], [-0.0, 5.083742, 9.2738], [-0.0, 6.778323, 11.59225], [-1.46755, 7.625613, -0.0], [-1.46755, 9.320194, 2.31845], [-1.46755, 7.625613, 4.6369], [-1.46755, 9.320194, 6.95535], [-1.46755, 7.625613, 9.2738], [-1.46755, 9.320194, 11.59225], [5.8702, -0.0, -0.0], [5.8702, 1.694581, 2.31845], [5.8702, -0.0, 4.6369], [5.8702, 1.694581, 6.95535], [5.8702, -0.0, 9.2738], [5.8702, 1.694581, 11.59225], [4.40265, 2.541871, -0.0], [4.40265, 4.236452, 2.31845], [4.40265, 2.541871, 4.6369], [4.40265, 4.236452, 6.95535], [4.40265, 2.541871, 9.2738], [4.40265, 4.236452, 11.59225], [2.9351, 5.083742, -0.0], [2.9351, 6.778323, 2.31845], [2.9351, 5.083742, 4.6369], [2.9351, 6.778323, 6.95535], [2.9351, 5.083742, 9.2738], [2.9351, 6.778323, 11.59225], [1.46755, 7.625613, -0.0], [1.46755, 9.320194, 2.31845], [1.46755, 7.625613, 4.6369], [1.46755, 9.320194, 6.95535], [1.46755, 7.625613, 9.2738], [1.46755, 9.320194, 11.59225], [8.8053, -0.0, -0.0], [8.8053, 1.694581, 2.31845], [8.8053, -0.0, 4.6369], [8.8053, 1.694581, 6.95535], [8.8053, -0.0, 9.2738], [8.8053, 1.694581, 11.59225], [7.33775, 2.541871, -0.0], [7.33775, 4.236452, 2.31845], [7.33775, 2.541871, 4.6369], [7.33775, 4.236452, 6.95535], [7.33775, 2.541871, 9.2738], [7.33775, 4.236452, 11.59225], [5.8702, 5.083742, -0.0], [5.8702, 6.778323, 2.31845], [5.8702, 5.083742, 4.6369], [5.8702, 6.778323, 6.95535], [5.8702, 5.083742, 9.2738], [5.8702, 6.778323, 11.59225], [4.40265, 7.625613, -0.0], [4.40265, 9.320194, 2.31845], [4.40265, 7.625613, 4.6369], [4.40265, 9.320194, 6.95535], [4.40265, 7.625613, 9.2738], [4.40265, 9.320194, 11.59225]]}}, {"cell": "grain with one Nb", "site": "in place of one Ti, 12 neighbours at 2.89–2.94 Å and the next at 4.10", "energy_from_the_grain_eV": 0.0, "k_mesh": [5, 5, 4], "energy_eV": -242478.16323387276, "stress_GPa": [[-0.1219, -0.0, -0.0], [-0.0, -0.1219, -0.0], [-0.0, -0.0, -0.276]], "total_site_moment_bohr_magnetons": 0.0, "start_made_by": "relaxation in the learned potential PET-MAD", "start_angstrom": {"symbols": ["Nb", "Ti", "Ti", "Ti", "Ti", "Ti", "Ti", "Ti", "Ti", "Ti", "Ti", "Ti", "Ti", "Ti", "Ti", "Ti", "Ti", "Ti", "Ti", "Ti", "Ti", "Ti", "Ti", "Ti", "Ti", "Ti", "Ti", "Ti", "Ti", "Ti", "Ti", "Ti", "Ti", "Ti", "Ti", "Ti", "Ti", "Ti", "Ti", "Ti", "Ti", "Ti", "Ti", "Ti", "Ti", "Ti", "Ti", "Ti", "Ti", "Ti", "Ti", "Ti", "Ti", "Ti", "Ti", "Ti", "Ti", "Ti", "Ti", "Ti", "Ti", "Ti", "Ti", "Ti", "Ti", "Ti", "Ti", "Ti", "Ti", "Ti", "Ti", "Ti", "Ti", "Ti", "Ti", "Ti", "Ti", "Ti", "Ti", "Ti", "Ti", "Ti", "Ti", "Ti", "Ti", "Ti", "Ti", "Ti", "Ti", "Ti", "Ti", "Ti", "Ti", "Ti", "Ti", "Ti"], "cell": [[11.7404, 0.0, 0.0], [-5.8702, 10.167485, 0.0], [0.0, 0.0, 13.9107]], "positions": [[0.000944, 0.003896, 0.004883], [0.000944, 1.699309, 2.338447], [0.000944, 0.003896, 4.652213], [0.000944, 1.701969, 6.960233], [0.000944, 0.003896, 9.268253], [0.000944, 1.699309, 11.582019], [-1.463731, 2.549637, 0.004883], [-1.466322, 4.238889, 2.32335], [-1.467796, 2.54646, 4.643427], [-1.467025, 4.24122, 6.960233], [-1.467796, 2.54646, 9.277039], [-1.466322, 4.238889, 11.597116], [-2.933061, 5.088271, 0.004883], [-2.935278, 6.783195, 2.32335], [-2.933892, 5.087791, 4.64164], [-2.933611, 6.78142, 6.960233], [-2.933892, 5.087791, 9.278826], [-2.935278, 6.783195, 11.597116], [-4.396918, 7.630064, 0.004883], [-4.400985, 9.323674, 2.338447], [-4.4017, 7.628133, 4.643427], [-4.398682, 9.322345, 6.960233], [-4.4017, 7.628133, 9.277039], [-4.400985, 9.323674, 11.582019], [2.937958, -0.000528, 0.004883], [2.941969, 1.701897, 2.327327], [2.937239, 0.00458, 4.643427], [2.934678, 1.697688, 6.960233], [2.937239, 0.00458, 9.277039], [2.941969, 1.701897, 11.593139], [1.46562, 2.549637, 0.004883], [1.46821, 4.238889, 2.32335], [1.469684, 2.54646, 4.643427], [1.468913, 4.24122, 6.960233], [1.469684, 2.54646, 9.277039], [1.46821, 4.238889, 11.597116], [0.000944, 5.089258, 0.004883], [0.000944, 6.782219, 2.324984], [0.000944, 5.086161, 4.641709], [0.000944, 6.782219, 6.960233], [0.000944, 5.086161, 9.278757], [0.000944, 6.782219, 11.595482], [-1.465203, 7.6287, 0.004883], [-1.468012, 9.324574, 2.32335], [-1.467885, 7.630248, 4.641709], [-1.465641, 9.324018, 6.960233], [-1.467885, 7.630248, 9.278757], [-1.468012, 9.324574, 11.597116], [5.871144, 0.002631, 0.004883], [5.871144, 1.69992, 2.323828], [5.871144, 0.003591, 4.64164], [5.871144, 1.697286, 6.960233], [5.871144, 0.003591, 9.278826], [5.871144, 1.69992, 11.596638], [4.401069, 2.544309, 0.004883], [4.404844, 4.239626, 2.323828], [4.405033, 2.546598, 4.644236], [4.402563, 4.240944, 6.960233], [4.405033, 2.546598, 9.27623], [4.404844, 4.239626, 11.596638], [2.934949, 5.088271, 0.004883], [2.937166, 6.783195, 2.32335], [2.93578, 5.087791, 4.64164], [2.935499, 6.78142, 6.960233], [2.93578, 5.087791, 9.278826], [2.937166, 6.783195, 11.597116], [1.467091, 7.6287, 0.004883], [1.4699, 9.324574, 2.32335], [1.469773, 7.630248, 4.641709], [1.467529, 9.324018, 6.960233], [1.469773, 7.630248, 9.278757], [1.4699, 9.324574, 11.597116], [8.80433, -0.000528, 0.004883], [8.800319, 1.701897, 2.327327], [8.805049, 0.00458, 4.643427], [8.80761, 1.697688, 6.960233], [8.805049, 0.00458, 9.277039], [8.800319, 1.701897, 11.593139], [7.341219, 2.544309, 0.004883], [7.337444, 4.239626, 2.323828], [7.337255, 2.546598, 4.644236], [7.339726, 4.240944, 6.960233], [7.337255, 2.546598, 9.27623], [7.337444, 4.239626, 11.596638], [5.871144, 5.090554, 0.004883], [5.871144, 6.775378, 2.327327], [5.871144, 5.085977, 4.644236], [5.871144, 6.783796, 6.960233], [5.871144, 5.085977, 9.27623], [5.871144, 6.775378, 11.593139], [4.398806, 7.630064, 0.004883], [4.402873, 9.323674, 2.338447], [4.403589, 7.628133, 4.643427], [4.40057, 9.322345, 6.960233], [4.403589, 7.628133, 9.277039], [4.402873, 9.323674, 11.582019]]}, "relaxed_by_dft_angstrom": {"symbols": ["Nb", "Ti", "Ti", "Ti", "Ti", "Ti", "Ti", "Ti", "Ti", "Ti", "Ti", "Ti", "Ti", "Ti", "Ti", "Ti", "Ti", "Ti", "Ti", "Ti", "Ti", "Ti", "Ti", "Ti", "Ti", "Ti", "Ti", "Ti", "Ti", "Ti", "Ti", "Ti", "Ti", "Ti", "Ti", "Ti", "Ti", "Ti", "Ti", "Ti", "Ti", "Ti", "Ti", "Ti", "Ti", "Ti", "Ti", "Ti", "Ti", "Ti", "Ti", "Ti", "Ti", "Ti", "Ti", "Ti", "Ti", "Ti", "Ti", "Ti", "Ti", "Ti", "Ti", "Ti", "Ti", "Ti", "Ti", "Ti", "Ti", "Ti", "Ti", "Ti", "Ti", "Ti", "Ti", "Ti", "Ti", "Ti", "Ti", "Ti", "Ti", "Ti", "Ti", "Ti", "Ti", "Ti", "Ti", "Ti", "Ti", "Ti", "Ti", "Ti", "Ti", "Ti", "Ti", "Ti"], "cell": [[11.7404, 0.0, 0.0], [-5.8702, 10.167485, 0.0], [0.0, 0.0, 13.9107]], "positions": [[0.000944, 0.003896, 0.004883], [0.000944, 1.6998, 2.348433], [0.000944, 0.003896, 4.653363], [0.000944, 1.704431, 6.960233], [0.000944, 0.003896, 9.267103], [0.000944, 1.6998, 11.572033], [-1.464077, 2.553246, 0.004883], [-1.467576, 4.242011, 2.323245], [-1.472339, 2.548795, 4.645235], [-1.466997, 4.241165, 6.960233], [-1.472339, 2.548795, 9.275231], [-1.467576, 4.242011, 11.597221], [-2.933414, 5.088067, 0.004883], [-2.9332, 6.780548, 2.323245], [-2.933965, 5.087749, 4.640608], [-2.933644, 6.781472, 6.960233], [-2.933965, 5.087749, 9.279858], [-2.9332, 6.780548, 11.597221], [-4.393965, 7.62796, 0.004883], [-4.40056, 9.323429, 2.348433], [-4.40195, 7.623031, 4.645235], [-4.39655, 9.321114, 6.960233], [-4.40195, 7.623031, 9.275231], [-4.40056, 9.323429, 11.572033], [2.941257, -0.002033, 0.004883], [2.93373, 1.697141, 2.32185], [2.941533, 0.007347, 4.645235], [2.936016, 1.69846, 6.960233], [2.941533, 0.007347, 9.275231], [2.93373, 1.697141, 11.598616], [1.465966, 2.553246, 0.004883], [1.469464, 4.242011, 2.323245], [1.474227, 2.548795, 4.645235], [1.468885, 4.241165, 6.960233], [1.474227, 2.548795, 9.275231], [1.469464, 4.242011, 11.597221], [0.000944, 5.087907, 0.004883], [0.000944, 6.782219, 2.325086], [0.000944, 5.086952, 4.641722], [0.000944, 6.782219, 6.960233], [0.000944, 5.086952, 9.278744], [0.000944, 6.782219, 11.59538], [-1.466374, 7.629376, 0.004883], [-1.464681, 9.324099, 2.323245], [-1.4672, 7.629853, 4.641722], [-1.465703, 9.324021, 6.960233], [-1.4672, 7.629853, 9.278744], [-1.464681, 9.324099, 11.597221], [5.871144, 0.003039, 0.004883], [5.871144, 1.697668, 2.321437], [5.871144, 0.003675, 4.640608], [5.871144, 1.698013, 6.960233], [5.871144, 0.003675, 9.279858], [5.871144, 1.697668, 11.599029], [4.401009, 2.544275, 0.004883], [4.402894, 4.240752, 2.321437], [4.40428, 2.546163, 4.641199], [4.403192, 4.24058, 6.960233], [4.40428, 2.546163, 9.279267], [4.402894, 4.240752, 11.599029], [2.935302, 5.088067, 0.004883], [2.935088, 6.780548, 2.323245], [2.935853, 5.087749, 4.640608], [2.935532, 6.781472, 6.960233], [2.935853, 5.087749, 9.279858], [2.935088, 6.780548, 11.597221], [1.468262, 7.629376, 0.004883], [1.466569, 9.324099, 2.323245], [1.469088, 7.629853, 4.641722], [1.467591, 9.324021, 6.960233], [1.469088, 7.629853, 9.278744], [1.466569, 9.324099, 11.597221], [8.801031, -0.002033, 0.004883], [8.808558, 1.697141, 2.32185], [8.800755, 0.007347, 4.645235], [8.806272, 1.69846, 6.960233], [8.800755, 0.007347, 9.275231], [8.808558, 1.697141, 11.598616], [7.341279, 2.544275, 0.004883], [7.339394, 4.240752, 2.321437], [7.338008, 2.546163, 4.641199], [7.339096, 4.24058, 6.960233], [7.338008, 2.546163, 9.279267], [7.339394, 4.240752, 11.599029], [5.871144, 5.090623, 0.004883], [5.871144, 6.784891, 2.32185], [5.871144, 5.086846, 4.641199], [5.871144, 6.782252, 6.960233], [5.871144, 5.086846, 9.279267], [5.871144, 6.784891, 11.598616], [4.395853, 7.62796, 0.004883], [4.402448, 9.323429, 2.348433], [4.403838, 7.623031, 4.645235], [4.398438, 9.321114, 6.960233], [4.403838, 7.623031, 9.275231], [4.402448, 9.323429, 11.572033]]}}, {"cell": "clean Σ13(31-40) tilt boundary", "k_mesh": [4, 3, 2], "energy_eV": -280478.9120762817, "stress_GPa": [[-3.136, -0.0759, -0.1435], [-0.0759, -0.3206, -0.0244], [-0.1435, -0.0244, -0.8672]], "total_site_moment_bohr_magnetons": 0.0, "start_made_by": "relaxation in the learned potential PET-MAD", "start_angstrom": {"symbols": ["Ti", "Ti", "Ti", "Ti", "Ti", "Ti", "Ti", "Ti", "Ti", "Ti", "Ti", "Ti", "Ti", "Ti", "Ti", "Ti", "Ti", "Ti", "Ti", "Ti", "Ti", "Ti", "Ti", "Ti", "Ti", "Ti", "Ti", "Ti", "Ti", "Ti", "Ti", "Ti", "Ti", "Ti", "Ti", "Ti", "Ti", "Ti", "Ti", "Ti", "Ti", "Ti", "Ti", "Ti", "Ti", "Ti", "Ti", "Ti", "Ti", "Ti", "Ti", "Ti", "Ti", "Ti", "Ti", "Ti", "Ti", "Ti", "Ti", "Ti", "Ti", "Ti", "Ti", "Ti", "Ti", "Ti", "Ti", "Ti", "Ti", "Ti", "Ti", "Ti", "Ti", "Ti", "Ti", "Ti", "Ti", "Ti", "Ti", "Ti", "Ti", "Ti", "Ti", "Ti", "Ti", "Ti", "Ti", "Ti", "Ti", "Ti", "Ti", "Ti", "Ti", "Ti", "Ti", "Ti", "Ti", "Ti", "Ti", "Ti", "Ti", "Ti", "Ti", "Ti", "Ti", "Ti", "Ti", "Ti", "Ti", "Ti", "Ti", "Ti"], "cell": [[9.2738, 0.0, 0.0], [0.0, 10.582654, 0.0], [2.086605, -4.938572, 19.524311]], "positions": [[8.28454, 0.054344, 15.128377], [10.50137, 6.194177, 14.885966], [7.538523, 2.852863, 15.818952], [10.363365, -1.494287, 15.483573], [8.005874, 5.680644, 16.382661], [10.213457, 1.228113, 16.4364], [7.984972, -2.030272, 17.153544], [10.044853, 4.093215, 16.814181], [7.900077, 0.761094, 18.014877], [10.309619, -3.689929, 17.655989], [7.80404, 3.67524, 18.53224], [10.24223, -0.876169, 18.376243], [7.956606, -4.107916, 19.294708], [10.191912, 2.090138, 19.084585], [1.199149, 3.616692, 0.462917], [3.434455, 9.814746, 0.252795], [1.148831, 6.582999, 1.17126], [3.587021, 2.03159, 1.015263], [1.081442, 9.396759, 1.891513], [3.490984, 4.945736, 1.532626], [1.346208, 1.613615, 2.733321], [3.40609, 7.737102, 2.393959], [1.177604, 4.478717, 3.111103], [3.385187, 0.026186, 3.164842], [1.027696, 7.201117, 4.06393], [3.852539, 2.853967, 3.72855], [0.889691, -0.487348, 4.661536], [3.106521, 5.652486, 4.419126], [9.22433, 2.667513, 14.161333], [3.19349, -2.632634, 14.402546], [8.777668, 5.357126, 13.477312], [1.925109, 0.89383, 13.749151], [9.54044, -2.452385, 12.815077], [2.073404, 3.833525, 13.125368], [9.078475, 0.382243, 12.218897], [2.203842, 6.518549, 12.106542], [9.113709, 3.333952, 11.418415], [2.378839, -1.214925, 11.834881], [9.151986, 6.068601, 10.530876], [2.144233, 1.670867, 11.042547], [9.231581, -1.655996, 10.125378], [2.240914, 4.457767, 10.149531], [9.150147, 1.249063, 9.397972], [2.15948, 7.362826, 9.422124], [9.246828, 4.035963, 8.504955], [2.239075, -0.361771, 9.016626], [9.012222, 6.921755, 7.712621], [2.277352, 2.372878, 8.129088], [9.187219, -0.811719, 7.44096], [2.312587, 5.324586, 7.328606], [9.317657, 1.873305, 6.422135], [1.850622, 8.159215, 6.732426], [9.465952, 4.813, 5.798351], [2.613393, 0.349703, 6.07019], [8.197571, 8.339464, 5.144956], [2.166732, 3.039317, 5.38617], [3.64764, 0.054344, 15.128377], [5.86447, 6.194177, 14.885966], [2.901623, 2.852863, 15.818952], [5.726465, -1.494287, 15.483573], [3.368974, 5.680644, 16.382661], [5.576557, 1.228113, 16.4364], [3.348072, -2.030272, 17.153544], [5.407953, 4.093215, 16.814181], [3.263177, 0.761094, 18.014877], [5.672719, -3.689929, 17.655989], [3.16714, 3.67524, 18.53224], [5.60533, -0.876169, 18.376243], [3.319706, -4.107916, 19.294708], [5.555012, 2.090138, 19.084585], [5.836049, 3.616692, 0.462917], [8.071355, 9.814746, 0.252795], [5.785731, 6.582999, 1.17126], [8.223921, 2.03159, 1.015263], [5.718342, 9.396759, 1.891513], [8.127884, 4.945736, 1.532626], [5.983108, 1.613615, 2.733321], [8.04299, 7.737102, 2.393959], [5.814504, 4.478717, 3.111103], [8.022087, 0.026186, 3.164842], [5.664596, 7.201117, 4.06393], [8.489439, 2.853967, 3.72855], [5.526591, -0.487348, 4.661536], [7.743421, 5.652486, 4.419126], [4.58743, 2.667513, 14.161333], [7.83039, -2.632634, 14.402546], [4.140768, 5.357126, 13.477312], [6.562009, 0.89383, 13.749151], [4.90354, -2.452385, 12.815077], [6.710304, 3.833525, 13.125368], [4.441575, 0.382243, 12.218897], [6.840742, 6.518549, 12.106542], [4.476809, 3.333952, 11.418415], [7.015739, -1.214925, 11.834881], [4.515086, 6.068601, 10.530876], [6.781133, 1.670867, 11.042547], [4.594681, -1.655996, 10.125378], [6.877814, 4.457767, 10.149531], [4.513247, 1.249063, 9.397972], [6.79638, 7.362826, 9.422124], [4.609928, 4.035963, 8.504955], [6.875975, -0.361771, 9.016626], [4.375322, 6.921755, 7.712621], [6.914252, 2.372878, 8.129088], [4.550319, -0.811719, 7.44096], [6.949487, 5.324586, 7.328606], [4.680757, 1.873305, 6.422135], [6.487522, 8.159215, 6.732426], [4.829052, 4.813, 5.798351], [7.250293, 0.349703, 6.07019], [3.560671, 8.339464, 5.144956], [6.803632, 3.039317, 5.38617]]}, "relaxed_by_dft_angstrom": {"symbols": ["Ti", "Ti", "Ti", "Ti", "Ti", "Ti", "Ti", "Ti", "Ti", "Ti", "Ti", "Ti", "Ti", "Ti", "Ti", "Ti", "Ti", "Ti", "Ti", "Ti", "Ti", "Ti", "Ti", "Ti", "Ti", "Ti", "Ti", "Ti", "Ti", "Ti", "Ti", "Ti", "Ti", "Ti", "Ti", "Ti", "Ti", "Ti", "Ti", "Ti", "Ti", "Ti", "Ti", "Ti", "Ti", "Ti", "Ti", "Ti", "Ti", "Ti", "Ti", "Ti", "Ti", "Ti", "Ti", "Ti", "Ti", "Ti", "Ti", "Ti", "Ti", "Ti", "Ti", "Ti", "Ti", "Ti", "Ti", "Ti", "Ti", "Ti", "Ti", "Ti", "Ti", "Ti", "Ti", "Ti", "Ti", "Ti", "Ti", "Ti", "Ti", "Ti", "Ti", "Ti", "Ti", "Ti", "Ti", "Ti", "Ti", "Ti", "Ti", "Ti", "Ti", "Ti", "Ti", "Ti", "Ti", "Ti", "Ti", "Ti", "Ti", "Ti", "Ti", "Ti", "Ti", "Ti", "Ti", "Ti", "Ti", "Ti", "Ti", "Ti"], "cell": [[9.2738, 0.0, 0.0], [0.0, 10.582654, 0.0], [2.086605, -4.938572, 19.524311]], "positions": [[8.266245, -0.003844, 15.125327], [10.488684, 6.119645, 14.911225], [7.601742, 2.863128, 15.837667], [10.343627, -1.551484, 15.533203], [7.991599, 5.681297, 16.443662], [10.244124, 1.194685, 16.413109], [7.950306, -2.040427, 17.19225], [10.093816, 4.073308, 16.882448], [7.910004, 0.767075, 17.980974], [10.285554, -3.683872, 17.661337], [7.833141, 3.657098, 18.557568], [10.222191, -0.878294, 18.394464], [7.947344, -4.088056, 19.29952], [10.214422, 2.043683, 19.083473], [1.176639, 3.663147, 0.464029], [3.443718, 9.794886, 0.247982], [1.16887, 6.585124, 1.153038], [3.55792, 2.049732, 0.989935], [1.105507, 9.390702, 1.886165], [3.481057, 4.939755, 1.566528], [1.297245, 1.633522, 2.665054], [3.440755, 7.747257, 2.355253], [1.146937, 4.512145, 3.134393], [3.399462, 0.025533, 3.103841], [1.047434, 7.258314, 4.0143], [3.789319, 2.843702, 3.709835], [0.902377, -0.412815, 4.636277], [3.124816, 5.710673, 4.422176], [9.23041, 2.62554, 14.116963], [3.206888, -2.692462, 14.452464], [8.82481, 5.311663, 13.444288], [1.936064, 0.812288, 13.72427], [9.512648, -2.419723, 12.813399], [2.11737, 3.764682, 13.100728], [9.10428, 0.410212, 12.159538], [2.169004, 6.491472, 12.125931], [9.143169, 3.333716, 11.389454], [2.366476, -1.235673, 11.780823], [9.128286, 6.096689, 10.534258], [2.159727, 1.670412, 11.020416], [9.245279, -1.649528, 10.119512], [2.241889, 4.450624, 10.15898], [9.149172, 1.256206, 9.388523], [2.145783, 7.356358, 9.427991], [9.231334, 4.036418, 8.527087], [2.262776, -0.389859, 9.013244], [9.024585, 6.942502, 7.76668], [2.247892, 2.373114, 8.158049], [9.222057, -0.784643, 7.421572], [2.286781, 5.296618, 7.387965], [9.273691, 1.942148, 6.446775], [1.878413, 8.126553, 6.734103], [9.454997, 4.894541, 5.823233], [2.566251, 0.395167, 6.103214], [8.184173, 8.399292, 5.095038], [2.160651, 3.08129, 5.43054], [3.629345, -0.003844, 15.125327], [5.851784, 6.119645, 14.911225], [2.964842, 2.863128, 15.837667], [5.706727, -1.551484, 15.533203], [3.354699, 5.681297, 16.443662], [5.607224, 1.194685, 16.413109], [3.313406, -2.040427, 17.19225], [5.456916, 4.073308, 16.882448], [3.273104, 0.767075, 17.980974], [5.648654, -3.683872, 17.661337], [3.196241, 3.657098, 18.557568], [5.585291, -0.878294, 18.394464], [3.310444, -4.088056, 19.29952], [5.577522, 2.043683, 19.083473], [5.813539, 3.663147, 0.464029], [8.080618, 9.794886, 0.247982], [5.80577, 6.585124, 1.153038], [8.19482, 2.049732, 0.989935], [5.742407, 9.390702, 1.886165], [8.117957, 4.939755, 1.566528], [5.934145, 1.633522, 2.665054], [8.077655, 7.747257, 2.355253], [5.783837, 4.512145, 3.134393], [8.036362, 0.025533, 3.103841], [5.684334, 7.258314, 4.0143], [8.426219, 2.843702, 3.709835], [5.539277, -0.412815, 4.636277], [7.761716, 5.710673, 4.422176], [4.59351, 2.62554, 14.116963], [7.843788, -2.692462, 14.452464], [4.18791, 5.311663, 13.444288], [6.572964, 0.812288, 13.72427], [4.875748, -2.419723, 12.813399], [6.75427, 3.764682, 13.100728], [4.46738, 0.410212, 12.159538], [6.805904, 6.491472, 12.125931], [4.506269, 3.333716, 11.389454], [7.003376, -1.235673, 11.780823], [4.491386, 6.096689, 10.534258], [6.796627, 1.670412, 11.020416], [4.608379, -1.649528, 10.119512], [6.878789, 4.450624, 10.15898], [4.512272, 1.256206, 9.388523], [6.782683, 7.356358, 9.427991], [4.594434, 4.036418, 8.527087], [6.899676, -0.389859, 9.013244], [4.387685, 6.942502, 7.76668], [6.884792, 2.373114, 8.158049], [4.585157, -0.784643, 7.421572], [6.923681, 5.296618, 7.387965], [4.636791, 1.942148, 6.446775], [6.515313, 8.126553, 6.734103], [4.818097, 4.894541, 5.823233], [7.203151, 0.395167, 6.103214], [3.547273, 8.399292, 5.095038], [6.797551, 3.08129, 5.43054]]}}, {"cell": "Σ13(31-40) tilt boundary with one Nb", "site": "in place of one Ti, 0.1 Å from site 1, 3 neighbours at 2.36–2.63 Å and the next at 2.90", "energy_from_the_grain_eV": -0.323, "k_mesh": [4, 3, 2], "energy_eV": -282538.1292564176, "stress_GPa": [[-3.2014, -0.0719, -0.1944], [-0.0719, -0.393, -0.0312], [-0.1944, -0.0312, -1.0501]], "total_site_moment_bohr_magnetons": 0.0, "start_made_by": "relaxation in the learned potential PET-MAD", "start_angstrom": {"symbols": ["Ti", "Ti", "Ti", "Ti", "Ti", "Ti", "Ti", "Ti", "Ti", "Ti", "Ti", "Ti", "Ti", "Ti", "Ti", "Ti", "Ti", "Ti", "Ti", "Ti", "Ti", "Ti", "Ti", "Ti", "Ti", "Ti", "Ti", "Ti", "Ti", "Ti", "Ti", "Ti", "Ti", "Ti", "Ti", "Ti", "Ti", "Ti", "Ti", "Ti", "Ti", "Ti", "Ti", "Ti", "Ti", "Ti", "Ti", "Ti", "Ti", "Ti", "Ti", "Ti", "Ti", "Ti", "Ti", "Ti", "Ti", "Ti", "Ti", "Ti", "Ti", "Ti", "Ti", "Ti", "Ti", "Ti", "Ti", "Ti", "Ti", "Ti", "Ti", "Ti", "Ti", "Ti", "Ti", "Ti", "Ti", "Ti", "Ti", "Ti", "Ti", "Ti", "Ti", "Ti", "Ti", "Ti", "Ti", "Ti", "Nb", "Ti", "Ti", "Ti", "Ti", "Ti", "Ti", "Ti", "Ti", "Ti", "Ti", "Ti", "Ti", "Ti", "Ti", "Ti", "Ti", "Ti", "Ti", "Ti", "Ti", "Ti", "Ti", "Ti"], "cell": [[9.2738, 0.0, 0.0], [0.0, 10.582654, 0.0], [2.086605, -4.938572, 19.524311]], "positions": [[8.278935, 0.007168, 15.135314], [10.491354, 6.112278, 14.911819], [7.611833, 2.871129, 15.844896], [10.340207, -1.542492, 15.556414], [8.002786, 5.690736, 16.459118], [10.247544, 1.204972, 16.422984], [7.95691, -2.037552, 17.209631], [10.102043, 4.081699, 16.895793], [7.912227, 0.772839, 17.986198], [10.297635, -3.673259, 17.66135], [7.836906, 3.658123, 18.567643], [10.22318, -0.871, 18.410125], [7.956297, -4.084687, 19.309059], [10.218214, 2.0496, 19.090648], [1.178234, 3.669776, 0.474649], [3.449756, 9.79873, 0.25618], [1.170086, 6.586747, 1.159611], [3.559847, 2.050852, 0.999885], [1.108504, 9.394082, 1.891515], [3.482197, 4.945701, 1.577532], [1.298468, 1.636953, 2.675098], [3.441509, 7.751624, 2.361414], [1.147073, 4.515627, 3.142206], [3.401739, 0.031902, 3.111735], [1.046885, 7.259768, 4.019968], [3.791988, 2.847385, 3.712797], [0.901427, -0.412667, 4.640245], [3.129294, 5.715604, 4.425684], [9.240055, 2.634105, 14.122084], [3.19451, -2.689542, 14.454186], [8.823382, 5.317059, 13.457799], [1.937455, 0.818304, 13.734603], [9.523258, -2.413944, 12.830821], [2.123941, 3.769625, 13.09877], [9.114021, 0.418364, 12.169389], [2.170277, 6.501259, 12.118273], [9.144038, 3.348484, 11.39175], [2.358699, -1.220501, 11.78208], [9.124166, 6.097871, 10.537358], [2.15583, 1.682838, 11.023497], [9.245994, -1.650465, 10.12647], [2.238161, 4.458085, 10.158756], [9.146661, 1.252312, 9.396251], [2.125256, 7.351043, 9.411498], [9.227389, 4.036273, 8.532845], [2.262006, -0.388336, 9.019636], [9.016639, 6.942118, 7.759981], [2.242879, 2.372042, 8.15824], [9.224872, -0.786183, 7.428458], [2.283927, 5.294613, 7.384699], [9.271086, 1.93861, 6.449088], [1.875625, 8.128285, 6.732334], [9.452287, 4.890942, 5.827321], [2.563186, 0.397337, 6.106533], [8.182051, 8.405782, 5.095014], [2.159484, 3.081615, 5.432561], [3.648144, 0.007682, 15.117547], [5.869344, 6.107166, 14.923855], [2.973254, 2.873193, 15.838571], [5.711807, -1.553053, 15.580355], [3.365589, 5.694864, 16.447506], [5.608328, 1.204985, 16.421915], [3.31521, -2.031024, 17.21309], [5.463484, 4.078877, 16.897403], [3.276091, 0.773079, 17.9826], [5.657085, -3.678164, 17.67725], [3.200247, 3.660646, 18.56449], [5.588397, -0.874597, 18.411496], [3.315764, -4.085582, 19.305728], [5.579996, 2.048508, 19.091171], [5.815341, 3.667875, 0.47638], [8.086532, 9.798809, 0.253316], [5.80663, 6.587082, 1.160929], [8.197714, 2.054814, 0.997637], [5.746044, 9.393952, 1.894053], [8.119002, 4.947663, 1.576854], [5.936105, 1.636903, 2.675194], [8.079247, 7.752009, 2.361114], [5.785289, 4.515166, 3.142839], [8.038961, 0.032517, 3.109715], [5.684402, 7.260745, 4.019218], [8.428651, 2.847904, 3.713416], [5.538745, -0.411497, 4.64108], [7.765066, 5.715879, 4.428733], [4.598779, 2.627744, 14.120009], [7.842222, -2.68196, 14.456692], [4.204385, 5.311343, 13.445499], [6.56487, 0.796925, 13.738325], [4.926984, -2.391913, 12.836144], [6.762878, 3.752286, 13.104882], [4.470748, 0.444672, 12.135358], [6.801093, 6.485289, 12.129649], [4.507791, 3.336669, 11.385793], [7.014043, -1.218906, 11.771676], [4.4835, 6.097102, 10.522556], [6.803483, 1.676931, 11.02436], [4.591843, -1.671102, 10.105048], [6.875486, 4.451673, 10.157686], [4.510854, 1.255952, 9.391984], [6.779786, 7.354362, 9.413666], [4.59011, 4.032998, 8.529203], [6.89865, -0.392041, 9.017016], [4.379687, 6.943559, 7.764324], [6.882804, 2.37193, 8.158657], [4.584803, -0.782861, 7.424887], [6.919287, 5.294374, 7.388799], [4.634185, 1.94024, 6.447288], [6.510832, 8.127287, 6.732523], [4.816606, 4.893464, 5.825789], [7.200859, 0.396304, 6.108304], [3.544387, 8.404658, 5.094728], [6.796862, 3.08148, 5.433112]]}, "relaxed_by_dft_angstrom": {"symbols": ["Ti", "Ti", "Ti", "Ti", "Ti", "Ti", "Ti", "Ti", "Ti", "Ti", "Ti", "Ti", "Ti", "Ti", "Ti", "Ti", "Ti", "Ti", "Ti", "Ti", "Ti", "Ti", "Ti", "Ti", "Ti", "Ti", "Ti", "Ti", "Ti", "Ti", "Ti", "Ti", "Ti", "Ti", "Ti", "Ti", "Ti", "Ti", "Ti", "Ti", "Ti", "Ti", "Ti", "Ti", "Ti", "Ti", "Ti", "Ti", "Ti", "Ti", "Ti", "Ti", "Ti", "Ti", "Ti", "Ti", "Ti", "Ti", "Ti", "Ti", "Ti", "Ti", "Ti", "Ti", "Ti", "Ti", "Ti", "Ti", "Ti", "Ti", "Ti", "Ti", "Ti", "Ti", "Ti", "Ti", "Ti", "Ti", "Ti", "Ti", "Ti", "Ti", "Ti", "Ti", "Ti", "Ti", "Ti", "Ti", "Nb", "Ti", "Ti", "Ti", "Ti", "Ti", "Ti", "Ti", "Ti", "Ti", "Ti", "Ti", "Ti", "Ti", "Ti", "Ti", "Ti", "Ti", "Ti", "Ti", "Ti", "Ti", "Ti", "Ti"], "cell": [[9.2738, 0.0, 0.0], [0.0, 10.582654, 0.0], [2.086605, -4.938572, 19.524311]], "positions": [[8.267299, -0.005611, 15.13665], [10.475074, 6.136316, 14.915946], [7.612394, 2.862295, 15.843408], [10.346652, -1.541729, 15.548901], [7.997334, 5.675567, 16.460334], [10.244602, 1.20115, 16.42099], [7.96869, -2.042679, 17.21377], [10.105614, 4.078183, 16.889715], [7.913207, 0.76414, 17.989866], [10.293887, -3.686095, 17.665981], [7.840771, 3.654703, 18.565178], [10.233148, -0.873765, 18.406992], [7.958268, -4.089878, 19.317836], [10.224644, 2.045625, 19.08623], [1.182718, 3.664558, 0.472341], [3.450861, 9.794594, 0.260628], [1.17386, 6.584921, 1.155489], [3.559801, 2.04911, 1.003527], [1.111378, 9.389504, 1.893678], [3.488894, 4.942822, 1.575192], [1.295851, 1.633049, 2.671836], [3.442874, 7.744038, 2.362413], [1.151272, 4.513887, 3.136429], [3.400744, 0.028605, 3.113476], [1.042658, 7.256794, 4.02145], [3.786474, 2.845781, 3.715403], [0.896679, -0.410144, 4.645423], [3.119457, 5.713312, 4.432319], [9.24091, 2.628838, 14.120125], [3.165568, -2.66472, 14.401851], [8.832554, 5.31559, 13.446046], [1.952637, 0.819011, 13.730226], [9.522989, -2.402894, 12.823393], [2.120591, 3.784164, 13.10087], [9.116714, 0.420259, 12.167285], [2.164597, 6.513026, 12.10223], [9.138667, 3.34912, 11.39523], [2.373625, -1.223496, 11.77289], [9.118644, 6.096812, 10.520554], [2.151505, 1.688879, 11.023368], [9.244497, -1.651117, 10.13336], [2.235112, 4.458311, 10.158355], [9.145326, 1.255969, 9.396184], [2.119318, 7.352774, 9.398763], [9.224489, 4.03455, 8.533695], [2.258544, -0.383408, 9.017784], [9.015516, 6.942984, 7.742012], [2.244735, 2.37418, 8.164222], [9.217191, -0.787837, 7.433216], [2.279884, 5.288648, 7.387948], [9.271058, 1.941646, 6.45451], [1.877756, 8.127471, 6.730383], [9.45307, 4.887486, 5.820581], [2.560862, 0.39792, 6.108118], [8.176571, 8.408734, 5.092809], [2.157173, 3.080754, 5.433326], [3.634853, 0.010598, 15.130913], [5.867023, 6.117351, 14.929384], [2.969066, 2.872888, 15.839388], [5.71367, -1.543576, 15.596071], [3.368309, 5.698361, 16.4381], [5.60759, 1.212142, 16.422909], [3.317653, -2.050732, 17.203552], [5.467564, 4.080688, 16.891451], [3.278477, 0.764375, 17.981052], [5.665009, -3.681685, 17.687105], [3.205328, 3.660703, 18.559767], [5.591779, -0.881991, 18.410268], [3.316286, -4.089888, 19.303376], [5.584155, 2.043823, 19.093406], [5.819283, 3.662469, 0.474867], [8.087176, 9.791403, 0.258289], [5.813119, 6.586385, 1.158413], [8.200425, 2.053771, 0.996315], [5.746623, 9.386814, 1.899008], [8.125394, 4.942709, 1.573312], [5.935333, 1.635801, 2.673762], [8.081792, 7.746027, 2.360871], [5.788382, 4.514209, 3.140279], [8.038526, 0.027785, 3.106453], [5.680375, 7.255603, 4.021377], [8.425788, 2.843446, 3.715492], [5.536295, -0.409323, 4.644746], [7.757511, 5.712752, 4.432101], [4.597886, 2.640821, 14.126952], [7.850003, -2.699882, 14.481391], [4.201479, 5.327071, 13.432606], [6.575958, 0.810068, 13.733272], [4.963556, -2.387207, 12.898577], [6.755512, 3.765085, 13.111796], [4.473218, 0.449685, 12.149247], [6.831048, 6.523429, 12.110246], [4.502764, 3.338636, 11.389111], [7.008582, -1.216792, 11.776915], [4.477347, 6.109675, 10.530158], [6.801459, 1.687419, 11.023369], [4.591913, -1.684939, 10.108452], [6.86877, 4.456326, 10.164415], [4.510853, 1.254183, 9.400123], [6.777126, 7.351279, 9.403891], [4.591247, 4.037057, 8.530136], [6.891662, -0.390257, 9.019517], [4.378585, 6.938439, 7.756489], [6.878832, 2.372733, 8.162593], [4.580511, -0.779753, 7.427814], [6.919589, 5.290759, 7.38526], [4.634048, 1.941127, 6.449784], [6.508788, 8.128914, 6.731934], [4.813266, 4.88956, 5.825014], [7.201432, 0.396837, 6.108972], [3.540236, 8.408172, 5.09246], [6.794836, 3.080432, 5.433963]]}}, {"cell": "Σ13(31-40) tilt boundary with one Nb", "site": "in place of one Ti, 0.1 Å from site 5, 12 neighbours at 2.36–3.34 Å and the next at 3.66", "energy_from_the_grain_eV": -0.322, "k_mesh": [4, 3, 2], "energy_eV": -282538.1293665715, "stress_GPa": [[-3.267, -0.103, -0.0937], [-0.103, -0.4323, 0.053], [-0.0937, 0.053, -0.9633]], "total_site_moment_bohr_magnetons": 0.0, "start_made_by": "relaxation in the learned potential PET-MAD", "start_angstrom": {"symbols": ["Ti", "Ti", "Ti", "Ti", "Ti", "Ti", "Ti", "Ti", "Ti", "Ti", "Ti", "Ti", "Ti", "Ti", "Ti", "Ti", "Ti", "Ti", "Ti", "Ti", "Ti", "Ti", "Ti", "Ti", "Ti", "Ti", "Ti", "Ti", "Ti", "Ti", "Ti", "Ti", "Ti", "Ti", "Ti", "Ti", "Ti", "Ti", "Ti", "Ti", "Ti", "Ti", "Ti", "Ti", "Ti", "Ti", "Ti", "Ti", "Ti", "Ti", "Ti", "Ti", "Ti", "Ti", "Ti", "Ti", "Ti", "Ti", "Ti", "Ti", "Ti", "Ti", "Ti", "Ti", "Ti", "Ti", "Ti", "Ti", "Ti", "Ti", "Ti", "Ti", "Ti", "Ti", "Ti", "Ti", "Ti", "Ti", "Ti", "Ti", "Ti", "Ti", "Ti", "Ti", "Ti", "Ti", "Ti", "Nb", "Ti", "Ti", "Ti", "Ti", "Ti", "Ti", "Ti", "Ti", "Ti", "Ti", "Ti", "Ti", "Ti", "Ti", "Ti", "Ti", "Ti", "Ti", "Ti", "Ti", "Ti", "Ti", "Ti", "Ti"], "cell": [[9.2738, 0.0, 0.0], [0.0, 10.582654, 0.0], [2.086605, -4.938572, 19.524311]], "positions": [[8.283, 0.003874, 15.107269], [10.491499, 6.115806, 14.915887], [7.583656, 2.870106, 15.824086], [10.349045, -1.551868, 15.553307], [7.991998, 5.686931, 16.452682], [10.239697, 1.208095, 16.423816], [7.951486, -2.033275, 17.208644], [10.091044, 4.07586, 16.888568], [7.911919, 0.7692, 17.985568], [10.286724, -3.680784, 17.667696], [7.833849, 3.650824, 18.560057], [10.218977, -0.87442, 18.404927], [7.948976, -4.088252, 19.304843], [10.215707, 2.044927, 19.09333], [1.174535, 3.666245, 0.476661], [3.446854, 9.793796, 0.254831], [1.168714, 6.585867, 1.165002], [3.558479, 2.047001, 1.001481], [1.107673, 9.395869, 1.892248], [3.481479, 4.941918, 1.580947], [1.300196, 1.639185, 2.677104], [3.442046, 7.752248, 2.364529], [1.147509, 4.517754, 3.145261], [3.402745, 0.031223, 3.113001], [1.051613, 7.264202, 4.024587], [3.794641, 2.847521, 3.714494], [0.905014, -0.410004, 4.641855], [3.133712, 5.717815, 4.425723], [9.230387, 2.629583, 14.109058], [3.203021, -2.697184, 14.463889], [8.828269, 5.314643, 13.452628], [1.923507, 0.806468, 13.73749], [9.5149, -2.415421, 12.824572], [2.123978, 3.761877, 13.10528], [9.112386, 0.413467, 12.150648], [2.173249, 6.489364, 12.12908], [9.167884, 3.358565, 11.372567], [2.358912, -1.235675, 11.786802], [9.133458, 6.105839, 10.53387], [2.159755, 1.677814, 11.026303], [9.249476, -1.648549, 10.121876], [2.253787, 4.461791, 10.154265], [9.154579, 1.261958, 9.389711], [2.149986, 7.36051, 9.429023], [9.236209, 4.044181, 8.527605], [2.270126, -0.383556, 9.026666], [9.027198, 6.948894, 7.766793], [2.249092, 2.379372, 8.159836], [9.229887, -0.778906, 7.426975], [2.29117, 5.303538, 7.385022], [9.275571, 1.944059, 6.445826], [1.881913, 8.134917, 6.738782], [9.457097, 4.897681, 5.828392], [2.567348, 0.400243, 6.111476], [8.18693, 8.405965, 5.099922], [2.164562, 3.085966, 5.434978], [3.643881, -0.002333, 15.116387], [5.855296, 6.104965, 14.911499], [2.967978, 2.86484, 15.845251], [5.702203, -1.573034, 15.573387], [3.35819, 5.685003, 16.451858], [5.606854, 1.189862, 16.434955], [3.30856, -2.036366, 17.208927], [5.456893, 4.077528, 16.905166], [3.268334, 0.769622, 17.98725], [5.649382, -3.675864, 17.668855], [3.193009, 3.656169, 18.567506], [5.581091, -0.880449, 18.415807], [3.313392, -4.088159, 19.306926], [5.575569, 2.041567, 19.095224], [5.813631, 3.666963, 0.473766], [8.081345, 9.796622, 0.252464], [5.805653, 6.58826, 1.162072], [8.194078, 2.048748, 0.996708], [5.745072, 9.3951, 1.8924], [8.117429, 4.945305, 1.575765], [5.937249, 1.637652, 2.676289], [8.079797, 7.752984, 2.36338], [5.787408, 4.51611, 3.143681], [8.039862, 0.032078, 3.111291], [5.68876, 7.263911, 4.021859], [8.429756, 2.848937, 3.712016], [5.541697, -0.409958, 4.6417], [7.770059, 5.717899, 4.426251], [4.610284, 2.637044, 14.137081], [7.843785, -2.701542, 14.461331], [4.188257, 5.318187, 13.448942], [6.500785, 0.780004, 13.733879], [4.875299, -2.404676, 12.82658], [6.764534, 3.773272, 13.078648], [4.455052, 0.41638, 12.132427], [6.812037, 6.498996, 12.130826], [4.51074, 3.347012, 11.379897], [7.00389, -1.247523, 11.763379], [4.498556, 6.103906, 10.538476], [6.812362, 1.695719, 11.012661], [4.607167, -1.652156, 10.121137], [6.886264, 4.459268, 10.158451], [4.514979, 1.267322, 9.388337], [6.788722, 7.367064, 9.429202], [4.599864, 4.04174, 8.525968], [6.904269, -0.382441, 9.022651], [4.390537, 6.946515, 7.769811], [6.888793, 2.377495, 8.158181], [4.59085, -0.780402, 7.426792], [6.927836, 5.305058, 7.388037], [4.638334, 1.944165, 6.448087], [6.516778, 8.134241, 6.737136], [4.82237, 4.899205, 5.827503], [7.204668, 0.400309, 6.10931], [3.550571, 8.404818, 5.100912], [6.801066, 3.086487, 5.43519]]}, "relaxed_by_dft_angstrom": {"symbols": ["Ti", "Ti", "Ti", "Ti", "Ti", "Ti", "Ti", "Ti", "Ti", "Ti", "Ti", "Ti", "Ti", "Ti", "Ti", "Ti", "Ti", "Ti", "Ti", "Ti", "Ti", "Ti", "Ti", "Ti", "Ti", "Ti", "Ti", "Ti", "Ti", "Ti", "Ti", "Ti", "Ti", "Ti", "Ti", "Ti", "Ti", "Ti", "Ti", "Ti", "Ti", "Ti", "Ti", "Ti", "Ti", "Ti", "Ti", "Ti", "Ti", "Ti", "Ti", "Ti", "Ti", "Ti", "Ti", "Ti", "Ti", "Ti", "Ti", "Ti", "Ti", "Ti", "Ti", "Ti", "Ti", "Ti", "Ti", "Ti", "Ti", "Ti", "Ti", "Ti", "Ti", "Ti", "Ti", "Ti", "Ti", "Ti", "Ti", "Ti", "Ti", "Ti", "Ti", "Ti", "Ti", "Ti", "Ti", "Nb", "Ti", "Ti", "Ti", "Ti", "Ti", "Ti", "Ti", "Ti", "Ti", "Ti", "Ti", "Ti", "Ti", "Ti", "Ti", "Ti", "Ti", "Ti", "Ti", "Ti", "Ti", "Ti", "Ti", "Ti"], "cell": [[9.2738, 0.0, 0.0], [0.0, 10.582654, 0.0], [2.086605, -4.938572, 19.524311]], "positions": [[8.324384, -0.005133, 15.069401], [10.4971, 6.112882, 14.916222], [7.601363, 2.855444, 15.831897], [10.346403, -1.564872, 15.55392], [7.990467, 5.679716, 16.445249], [10.264605, 1.191371, 16.41741], [7.947744, -2.037321, 17.203974], [10.097384, 4.065419, 16.877435], [7.909605, 0.756936, 17.972022], [10.280059, -3.691412, 17.670375], [7.833761, 3.656266, 18.552511], [10.221819, -0.880344, 18.399035], [7.94399, -4.087606, 19.306776], [10.209306, 2.043457, 19.087329], [1.172288, 3.660904, 0.484718], [3.44377, 9.790288, 0.257076], [1.168678, 6.592724, 1.16463], [3.55818, 2.047245, 1.001928], [1.104664, 9.397203, 1.897789], [3.480569, 4.941428, 1.575039], [1.296637, 1.64175, 2.676105], [3.442083, 7.749558, 2.363484], [1.145477, 4.525327, 3.145291], [3.401104, 0.030459, 3.11029], [1.049055, 7.270568, 4.029567], [3.786324, 2.849883, 3.715397], [0.900987, -0.399561, 4.645272], [3.127656, 5.720584, 4.427496], [9.232897, 2.615056, 14.092788], [3.206376, -2.700508, 14.471083], [8.833444, 5.306577, 13.447792], [1.919381, 0.79962, 13.722646], [9.510683, -2.420984, 12.816061], [2.128571, 3.765369, 13.113187], [9.116964, 0.404374, 12.135318], [2.171114, 6.486229, 12.131558], [9.169522, 3.366566, 11.374713], [2.361973, -1.24088, 11.773271], [9.135224, 6.11035, 10.534], [2.163668, 1.682954, 11.028901], [9.249162, -1.646285, 10.108566], [2.253306, 4.470954, 10.152129], [9.153123, 1.269883, 9.386509], [2.156063, 7.364716, 9.431471], [9.240249, 4.050697, 8.522478], [2.265085, -0.378881, 9.018418], [9.032572, 6.952987, 7.766943], [2.254036, 2.384127, 8.166616], [9.223085, -0.768816, 7.422849], [2.292977, 5.310193, 7.385113], [9.278121, 1.956016, 6.449663], [1.887947, 8.14251, 6.744255], [9.458104, 4.906263, 5.826225], [2.570081, 0.4082, 6.108865], [8.183752, 8.411862, 5.097989], [2.163352, 3.092633, 5.438645], [3.600852, -0.018284, 15.166825], [5.861332, 6.11119, 14.909421], [2.974082, 2.858099, 15.843605], [5.702562, -1.579813, 15.566459], [3.354753, 5.672944, 16.45396], [5.596227, 1.176699, 16.430029], [3.305831, -2.047229, 17.212521], [5.461026, 4.06783, 16.887632], [3.269723, 0.768738, 18.005849], [5.646014, -3.692349, 17.672533], [3.19761, 3.654131, 18.568288], [5.57638, -0.889627, 18.414507], [3.310349, -4.087346, 19.311191], [5.57981, 2.040277, 19.092602], [5.812286, 3.667426, 0.470513], [8.078961, 9.792084, 0.251348], [5.806066, 6.587472, 1.155414], [8.190583, 2.046071, 0.994633], [5.743971, 9.394673, 1.89181], [8.117725, 4.942002, 1.569674], [5.933753, 1.642727, 2.674974], [8.077178, 7.74927, 2.361503], [5.784693, 4.522495, 3.138798], [8.035695, 0.032564, 3.109726], [5.686512, 7.268669, 4.024824], [8.423311, 2.851509, 3.712189], [5.538216, -0.401757, 4.645298], [7.765171, 5.720639, 4.424682], [4.605361, 2.611492, 14.099772], [7.850083, -2.70138, 14.456838], [4.191718, 5.314126, 13.458151], [6.489749, 0.731375, 13.782075], [4.872949, -2.407996, 12.827296], [6.764405, 3.765066, 13.089147], [4.462096, 0.41616, 12.171558], [6.809783, 6.489832, 12.13361], [4.510649, 3.371753, 11.381505], [7.005676, -1.251078, 11.766209], [4.500697, 6.118959, 10.539891], [6.800497, 1.709206, 11.033159], [4.608243, -1.639256, 10.11833], [6.88824, 4.467465, 10.158456], [4.518281, 1.269844, 9.394343], [6.791736, 7.370764, 9.430208], [4.604504, 4.054201, 8.523985], [6.902035, -0.373681, 9.02729], [4.395718, 6.954041, 7.76886], [6.888047, 2.385791, 8.165539], [4.588669, -0.7682, 7.42778], [6.928893, 5.310749, 7.388944], [4.641072, 1.957438, 6.451043], [6.523577, 8.142286, 6.743789], [4.824195, 4.907662, 5.824646], [7.204705, 0.409261, 6.110967], [3.549788, 8.409654, 5.101089], [6.800168, 3.092912, 5.436241]]}}, {"cell": "Σ13(31-40) tilt boundary with one Nb", "site": "in place of one Ti, 0.1 Å from site 2, 3 neighbours at 2.36–2.61 Å and the next at 2.84", "energy_from_the_grain_eV": -0.271, "k_mesh": [4, 3, 2], "energy_eV": -282538.0785489438, "stress_GPa": [[-3.2642, -0.0923, -0.0522], [-0.0923, -0.4157, 0.0293], [-0.0522, 0.0293, -1.0145]], "total_site_moment_bohr_magnetons": 0.0, "start_made_by": "relaxation in the learned potential PET-MAD", "start_angstrom": {"symbols": ["Ti", "Ti", "Ti", "Ti", "Ti", "Ti", "Ti", "Ti", "Ti", "Ti", "Ti", "Ti", "Ti", "Ti", "Ti", "Ti", "Ti", "Ti", "Ti", "Ti", "Ti", "Ti", "Ti", "Ti", "Ti", "Ti", "Ti", "Nb", "Ti", "Ti", "Ti", "Ti", "Ti", "Ti", "Ti", "Ti", "Ti", "Ti", "Ti", "Ti", "Ti", "Ti", "Ti", "Ti", "Ti", "Ti", "Ti", "Ti", "Ti", "Ti", "Ti", "Ti", "Ti", "Ti", "Ti", "Ti", "Ti", "Ti", "Ti", "Ti", "Ti", "Ti", "Ti", "Ti", "Ti", "Ti", "Ti", "Ti", "Ti", "Ti", "Ti", "Ti", "Ti", "Ti", "Ti", "Ti", "Ti", "Ti", "Ti", "Ti", "Ti", "Ti", "Ti", "Ti", "Ti", "Ti", "Ti", "Ti", "Ti", "Ti", "Ti", "Ti", "Ti", "Ti", "Ti", "Ti", "Ti", "Ti", "Ti", "Ti", "Ti", "Ti", "Ti", "Ti", "Ti", "Ti", "Ti", "Ti", "Ti", "Ti", "Ti", "Ti"], "cell": [[9.2738, 0.0, 0.0], [0.0, 10.582654, 0.0], [2.086605, -4.938572, 19.524311]], "positions": [[8.275005, 0.001022, 15.128361], [10.491934, 6.123843, 14.916016], [7.611667, 2.870123, 15.843797], [10.348922, -1.546718, 15.54042], [7.997836, 5.690531, 16.450861], [10.250036, 1.199073, 16.41379], [7.955396, -2.034398, 17.197671], [10.099865, 4.081225, 16.889097], [7.915495, 0.774935, 17.979211], [10.292412, -3.675346, 17.668233], [7.838716, 3.666782, 18.562394], [10.226375, -0.871833, 18.401801], [7.955049, -4.076845, 19.305693], [10.224498, 2.052078, 19.077185], [1.180323, 3.672407, 0.463205], [3.452005, 9.807599, 0.252508], [1.176565, 6.593185, 1.144306], [3.558835, 2.06288, 0.996544], [1.109935, 9.395215, 1.891955], [3.493312, 4.956866, 1.565353], [1.294257, 1.635382, 2.67128], [3.456568, 7.76413, 2.331314], [1.153315, 4.504344, 3.137884], [3.401444, 0.036825, 3.106282], [1.033912, 7.282022, 3.994774], [3.782474, 2.8465, 3.713202], [0.900239, -0.40281, 4.6488], [3.072718, 5.720735, 4.454616], [9.234049, 2.628131, 14.120368], [3.209667, -2.687847, 14.455575], [8.827992, 5.314067, 13.44981], [1.940495, 0.811572, 13.729264], [9.516128, -2.418544, 12.818272], [2.120044, 3.763497, 13.110765], [9.10599, 0.408638, 12.166161], [2.173131, 6.490865, 12.132845], [9.144497, 3.332162, 11.396899], [2.367518, -1.235677, 11.784048], [9.129647, 6.095755, 10.53696], [2.160783, 1.666048, 11.03045], [9.245755, -1.652484, 10.126661], [2.242216, 4.446197, 10.170639], [9.147934, 1.250918, 9.397177], [2.145166, 7.359691, 9.433135], [9.227119, 4.027813, 8.539301], [2.265014, -0.39606, 9.019392], [9.016945, 6.943397, 7.77528], [2.242414, 2.366802, 8.174931], [9.226996, -0.791787, 7.428546], [2.28103, 5.27179, 7.425521], [9.263906, 1.938131, 6.462814], [1.870071, 8.111533, 6.723043], [9.460861, 4.902062, 5.826692], [2.566316, 0.394745, 6.113998], [8.174794, 8.404111, 5.097405], [2.145108, 3.065493, 5.439431], [3.638319, 0.000709, 15.127865], [5.855699, 6.123835, 14.91605], [2.974766, 2.869003, 15.845001], [5.712297, -1.546615, 15.539624], [3.360654, 5.690289, 16.449425], [5.614192, 1.198511, 16.413116], [3.318696, -2.034383, 17.196979], [5.462476, 4.081007, 16.886817], [3.279009, 0.774528, 17.97747], [5.655198, -3.676448, 17.666888], [3.202135, 3.667568, 18.563856], [5.590697, -0.871481, 18.402476], [3.316549, -4.078995, 19.304133], [5.584502, 2.052425, 19.076868], [5.819505, 3.671656, 0.46865], [8.087966, 9.803759, 0.254045], [5.823352, 6.596485, 1.137145], [8.199022, 2.059303, 1.002911], [5.750004, 9.398255, 1.89356], [8.122683, 4.94843, 1.572594], [5.934554, 1.641421, 2.671531], [8.078525, 7.750978, 2.352364], [5.7862, 4.520509, 3.134923], [8.038279, 0.028059, 3.115368], [5.689813, 7.271556, 4.00312], [8.428618, 2.846386, 3.721929], [5.535915, -0.399078, 4.646126], [7.753089, 5.711679, 4.435541], [4.597134, 2.628392, 14.120292], [7.846925, -2.687784, 14.455617], [4.190899, 5.313963, 13.450769], [6.577774, 0.812661, 13.728557], [4.87884, -2.418044, 12.817959], [6.757201, 3.764476, 13.109154], [4.470069, 0.408511, 12.166524], [6.809533, 6.492141, 12.131552], [4.507241, 3.334643, 11.398549], [7.003761, -1.234019, 11.784201], [4.491236, 6.097185, 10.534965], [6.797259, 1.669811, 11.028453], [4.610448, -1.651888, 10.125164], [6.880469, 4.44971, 10.170606], [4.5131, 1.252514, 9.397305], [6.780944, 7.356854, 9.432346], [4.594405, 4.029899, 8.546746], [6.903247, -0.393142, 9.017489], [4.377331, 6.949289, 7.773976], [6.878352, 2.376468, 8.162424], [4.590606, -0.782087, 7.429984], [6.927943, 5.291556, 7.406775], [4.629645, 1.952107, 6.457549], [6.505471, 8.122372, 6.730087], [4.833183, 4.904401, 5.824161], [7.19879, 0.394494, 6.114428], [3.549086, 8.43483, 5.085231], [6.794211, 3.075067, 5.428054]]}, "relaxed_by_dft_angstrom": {"symbols": ["Ti", "Ti", "Ti", "Ti", "Ti", "Ti", "Ti", "Ti", "Ti", "Ti", "Ti", "Ti", "Ti", "Ti", "Ti", "Ti", "Ti", "Ti", "Ti", "Ti", "Ti", "Ti", "Ti", "Ti", "Ti", "Ti", "Ti", "Nb", "Ti", "Ti", "Ti", "Ti", "Ti", "Ti", "Ti", "Ti", "Ti", "Ti", "Ti", "Ti", "Ti", "Ti", "Ti", "Ti", "Ti", "Ti", "Ti", "Ti", "Ti", "Ti", "Ti", "Ti", "Ti", "Ti", "Ti", "Ti", "Ti", "Ti", "Ti", "Ti", "Ti", "Ti", "Ti", "Ti", "Ti", "Ti", "Ti", "Ti", "Ti", "Ti", "Ti", "Ti", "Ti", "Ti", "Ti", "Ti", "Ti", "Ti", "Ti", "Ti", "Ti", "Ti", "Ti", "Ti", "Ti", "Ti", "Ti", "Ti", "Ti", "Ti", "Ti", "Ti", "Ti", "Ti", "Ti", "Ti", "Ti", "Ti", "Ti", "Ti", "Ti", "Ti", "Ti", "Ti", "Ti", "Ti", "Ti", "Ti", "Ti", "Ti", "Ti", "Ti"], "cell": [[9.2738, 0.0, 0.0], [0.0, 10.582654, 0.0], [2.086605, -4.938572, 19.524311]], "positions": [[8.270757, -0.005693, 15.127196], [10.496015, 6.116674, 14.914381], [7.61603, 2.86574, 15.844473], [10.349277, -1.555903, 15.532107], [8.0001, 5.685443, 16.444513], [10.257211, 1.189244, 16.408607], [7.958825, -2.03727, 17.194954], [10.106146, 4.075042, 16.885305], [7.922128, 0.770742, 17.974547], [10.296415, -3.682694, 17.662609], [7.843424, 3.669106, 18.554829], [10.235307, -0.877684, 18.396059], [7.958211, -4.080546, 19.300607], [10.232493, 2.056281, 19.067421], [1.196691, 3.666421, 0.474926], [3.455718, 9.802229, 0.2563], [1.186315, 6.593632, 1.140846], [3.566483, 2.056972, 0.98894], [1.120615, 9.401604, 1.898174], [3.503969, 4.963435, 1.581052], [1.30446, 1.646289, 2.669073], [3.463437, 7.742167, 2.336404], [1.118669, 4.555065, 3.151209], [3.410861, 0.040953, 3.107464], [1.038167, 7.27027, 4.026849], [3.790835, 2.856282, 3.714435], [0.901245, -0.39417, 4.65118], [3.033024, 5.690474, 4.519164], [9.234186, 2.62342, 14.1223], [3.212363, -2.694973, 14.458408], [8.829828, 5.310526, 13.444671], [1.938484, 0.806317, 13.727718], [9.510688, -2.421387, 12.815849], [2.11942, 3.758911, 13.11711], [9.102181, 0.40634, 12.165759], [2.169656, 6.487443, 12.135142], [9.14167, 3.328727, 11.399819], [2.364946, -1.241439, 11.787333], [9.122018, 6.097917, 10.543902], [2.155402, 1.665225, 11.03327], [9.240799, -1.654, 10.122551], [2.234409, 4.44737, 10.178923], [9.137158, 1.249324, 9.404559], [2.144556, 7.355993, 9.439167], [9.219485, 4.035421, 8.545827], [2.258057, -0.393783, 9.025576], [9.015221, 6.941555, 7.778136], [2.228234, 2.359291, 8.185081], [9.220134, -0.7835, 7.425708], [2.268812, 5.285809, 7.414661], [9.265721, 1.929308, 6.463594], [1.878245, 8.128083, 6.739739], [9.41968, 4.877424, 5.857994], [2.562999, 0.402014, 6.114665], [8.161533, 8.42675, 5.077971], [2.133986, 3.070905, 5.448686], [3.63304, -0.005303, 15.131113], [5.858538, 6.120449, 14.91459], [2.979336, 2.863916, 15.84922], [5.712943, -1.552643, 15.533324], [3.363, 5.684219, 16.446181], [5.616074, 1.193973, 16.413442], [3.324656, -2.034156, 17.198019], [5.468577, 4.076402, 16.88382], [3.28315, 0.771534, 17.985381], [5.656996, -3.681086, 17.665585], [3.213161, 3.670989, 18.561886], [5.59695, -0.868517, 18.39935], [3.320394, -4.080381, 19.30705], [5.593723, 2.049773, 19.075418], [5.826155, 3.670896, 0.464656], [8.092511, 9.796547, 0.252153], [5.837331, 6.597945, 1.125296], [8.203022, 2.053685, 0.991073], [5.76065, 9.397877, 1.891497], [8.139378, 4.944589, 1.550317], [5.937414, 1.646757, 2.662547], [8.097295, 7.744461, 2.348801], [5.794322, 4.538589, 3.115878], [8.043197, 0.03428, 3.110445], [5.684849, 7.279715, 3.988727], [8.422255, 2.851617, 3.709464], [5.535151, -0.388963, 4.650127], [7.747165, 5.726612, 4.428842], [4.597885, 2.623031, 14.122562], [7.846534, -2.693365, 14.45474], [4.193476, 5.309212, 13.444993], [6.574878, 0.807924, 13.727898], [4.873125, -2.421006, 12.815401], [6.756102, 3.76136, 13.113662], [4.466734, 0.407189, 12.164663], [6.800707, 6.489486, 12.133814], [4.502544, 3.333411, 11.399894], [7.001363, -1.238216, 11.78333], [4.487076, 6.097506, 10.531979], [6.788904, 1.671004, 11.031328], [4.604727, -1.648528, 10.122697], [6.869296, 4.446296, 10.176895], [4.507434, 1.255225, 9.393224], [6.778113, 7.360304, 9.433644], [4.57948, 4.026009, 8.540151], [6.897633, -0.393511, 9.018113], [4.382276, 6.944382, 7.764329], [6.876226, 2.38137, 8.164249], [4.579999, -0.776842, 7.427888], [6.907135, 5.288679, 7.419204], [4.627839, 1.975168, 6.454007], [6.512093, 8.129741, 6.729531], [4.880364, 4.939962, 5.782707], [7.192021, 0.400616, 6.115925], [3.54964, 8.429351, 5.084719], [6.810977, 3.089877, 5.433735]]}}, {"cell": "clean (10-11) twin boundary", "k_mesh": [4, 6, 1], "energy_eV": -210366.14538684112, "stress_GPa": [[1.9174, 0.0083, -0.1148], [0.0083, -0.379, 0.297], [-0.1148, 0.297, -0.4918]], "total_site_moment_bohr_magnetons": 0.0, "start_made_by": "relaxation in the learned potential PET-MAD", "start_angstrom": {"symbols": ["Ti", "Ti", "Ti", "Ti", "Ti", "Ti", "Ti", "Ti", "Ti", "Ti", "Ti", "Ti", "Ti", "Ti", "Ti", "Ti", "Ti", "Ti", "Ti", "Ti", "Ti", "Ti", "Ti", "Ti", "Ti", "Ti", "Ti", "Ti", "Ti", "Ti", "Ti", "Ti", "Ti", "Ti", "Ti", "Ti", "Ti", "Ti", "Ti", "Ti", "Ti", "Ti", "Ti", "Ti", "Ti", "Ti", "Ti", "Ti", "Ti", "Ti", "Ti", "Ti", "Ti", "Ti", "Ti", "Ti", "Ti", "Ti", "Ti", "Ti", "Ti", "Ti", "Ti", "Ti", "Ti", "Ti", "Ti", "Ti", "Ti", "Ti", "Ti", "Ti", "Ti", "Ti", "Ti", "Ti", "Ti", "Ti", "Ti", "Ti", "Ti", "Ti", "Ti", "Ti"], "cell": [[8.8053, -0.0, 0.0], [-1.46755, 5.287906, 0.0], [-0.073378, 0.969449, 31.313173]], "positions": [[3.486124, 5.436102, 23.640529], [3.490704, 1.723911, 25.576501], [2.013436, 4.234139, 25.853377], [0.542851, 2.951038, 27.968863], [3.483304, 5.728514, 27.950425], [2.016021, 4.259084, 30.094539], [0.551189, 1.717879, 30.318815], [3.560421, 4.540173, 1.024664], [2.095589, 1.998968, 1.24894], [0.628306, 0.529538, 3.393053], [3.568759, 3.307015, 3.374616], [2.098174, 2.023913, 5.490102], [3.556006, 4.534141, 5.766978], [0.625486, 0.82195, 7.702949], [2.029194, 2.969499, 23.308551], [0.556047, 1.35005, 21.420337], [3.504996, 4.187497, 21.060325], [2.030999, 2.549173, 19.199311], [2.048123, 5.394744, 18.825165], [3.50841, 3.748591, 16.974285], [2.059592, 1.309107, 16.595718], [2.052018, 4.948945, 14.74776], [0.6032, 2.509461, 14.369194], [2.063487, 0.863308, 12.518314], [2.080611, 3.708879, 12.144168], [0.606614, 2.070555, 10.283154], [3.555563, 4.908002, 9.923141], [2.082416, 3.288553, 8.034928], [6.421224, 5.436102, 23.640529], [6.425804, 1.723911, 25.576501], [4.948536, 4.234139, 25.853377], [3.477951, 2.951038, 27.968863], [6.418404, 5.728514, 27.950425], [4.951121, 4.259084, 30.094539], [3.486289, 1.717879, 30.318815], [6.495521, 4.540173, 1.024664], [5.030689, 1.998968, 1.24894], [3.563406, 0.529538, 3.393053], [6.503859, 3.307015, 3.374616], [5.033274, 2.023913, 5.490102], [6.491106, 4.534141, 5.766978], [3.560586, 0.82195, 7.702949], [4.964294, 2.969499, 23.308551], [3.491147, 1.35005, 21.420337], [6.440096, 4.187497, 21.060325], [4.966099, 2.549173, 19.199311], [4.983223, 5.394744, 18.825165], [6.44351, 3.748591, 16.974285], [4.994692, 1.309107, 16.595718], [4.987118, 4.948945, 14.74776], [3.5383, 2.509461, 14.369194], [4.998587, 0.863308, 12.518314], [5.015711, 3.708879, 12.144168], [3.541714, 2.070555, 10.283154], [6.490663, 4.908002, 9.923141], [5.017516, 3.288553, 8.034928], [0.551024, 5.436102, 23.640529], [0.555604, 1.723911, 25.576501], [-0.921664, 4.234139, 25.853377], [6.413051, 2.951038, 27.968863], [0.548204, 5.728514, 27.950425], [-0.919079, 4.259084, 30.094539], [6.421389, 1.717879, 30.318815], [0.625321, 4.540173, 1.024664], [7.965789, 1.998968, 1.24894], [6.498506, 0.529538, 3.393053], [0.633659, 3.307015, 3.374616], [7.968374, 2.023913, 5.490102], [0.620906, 4.534141, 5.766978], [6.495686, 0.82195, 7.702949], [7.899394, 2.969499, 23.308551], [6.426247, 1.35005, 21.420337], [0.569896, 4.187497, 21.060325], [7.901199, 2.549173, 19.199311], [-0.886977, 5.394744, 18.825165], [0.57331, 3.748591, 16.974285], [7.929792, 1.309107, 16.595718], [-0.883082, 4.948945, 14.74776], [6.4734, 2.509461, 14.369194], [7.933687, 0.863308, 12.518314], [-0.854489, 3.708879, 12.144168], [6.476814, 2.070555, 10.283154], [0.620463, 4.908002, 9.923141], [-0.852684, 3.288553, 8.034928]]}, "relaxed_by_dft_angstrom": {"symbols": ["Ti", "Ti", "Ti", "Ti", "Ti", "Ti", "Ti", "Ti", "Ti", "Ti", "Ti", "Ti", "Ti", "Ti", "Ti", "Ti", "Ti", "Ti", "Ti", "Ti", "Ti", "Ti", "Ti", "Ti", "Ti", "Ti", "Ti", "Ti", "Ti", "Ti", "Ti", "Ti", "Ti", "Ti", "Ti", "Ti", "Ti", "Ti", "Ti", "Ti", "Ti", "Ti", "Ti", "Ti", "Ti", "Ti", "Ti", "Ti", "Ti", "Ti", "Ti", "Ti", "Ti", "Ti", "Ti", "Ti", "Ti", "Ti", "Ti", "Ti", "Ti", "Ti", "Ti", "Ti", "Ti", "Ti", "Ti", "Ti", "Ti", "Ti", "Ti", "Ti", "Ti", "Ti", "Ti", "Ti", "Ti", "Ti", "Ti", "Ti", "Ti", "Ti", "Ti", "Ti"], "cell": [[8.8053, 0.0, 0.0], [-1.46755, 5.287906, 0.0], [-0.073378, 0.969449, 31.313173]], "positions": [[3.495286, 5.414456, 23.63594], [3.494652, 1.707471, 25.536297], [2.023453, 4.215751, 25.852533], [0.554068, 2.956346, 27.962268], [3.489871, 5.748814, 27.931642], [2.02027, 4.261156, 30.074581], [0.552258, 1.728696, 30.354635], [3.559352, 4.529356, 0.988843], [2.09134, 1.996896, 1.268897], [0.621739, 0.509238, 3.411836], [3.557542, 3.301706, 3.381211], [2.088157, 2.042301, 5.490946], [3.552058, 4.550581, 5.807181], [0.616324, 0.843596, 7.707539], [2.031868, 2.946477, 23.2965], [0.565775, 1.336462, 21.414758], [3.506016, 4.17412, 21.056302], [2.039961, 2.541914, 19.194436], [2.046486, 5.387071, 18.822816], [3.515363, 3.746804, 16.9704], [2.055124, 1.305577, 16.597514], [2.056486, 4.952475, 14.745965], [0.596247, 2.511248, 14.373079], [2.065124, 0.870981, 12.520663], [2.071649, 3.716138, 12.149042], [0.605594, 2.083932, 10.287177], [3.545835, 4.92159, 9.92872], [2.079742, 3.311575, 8.046978], [6.430386, 5.414456, 23.63594], [6.429752, 1.707471, 25.536297], [4.958553, 4.215751, 25.852533], [3.489168, 2.956346, 27.962268], [6.424971, 5.748814, 27.931642], [4.95537, 4.261156, 30.074581], [3.487358, 1.728696, 30.354635], [6.494452, 4.529356, 0.988843], [5.02644, 1.996896, 1.268897], [3.556839, 0.509238, 3.411836], [6.492642, 3.301706, 3.381211], [5.023257, 2.042301, 5.490946], [6.487158, 4.550581, 5.807181], [3.551424, 0.843596, 7.707539], [4.966968, 2.946477, 23.2965], [3.500875, 1.336462, 21.414758], [6.441116, 4.17412, 21.056302], [4.975061, 2.541914, 19.194436], [4.981586, 5.387071, 18.822816], [6.450463, 3.746804, 16.9704], [4.990224, 1.305577, 16.597514], [4.991586, 4.952475, 14.745965], [3.531347, 2.511248, 14.373079], [5.000224, 0.870981, 12.520663], [5.006749, 3.716138, 12.149042], [3.540694, 2.083932, 10.287177], [6.480935, 4.92159, 9.92872], [5.014842, 3.311575, 8.046978], [0.560186, 5.414456, 23.63594], [0.559552, 1.707471, 25.536297], [-0.911647, 4.215751, 25.852533], [6.424268, 2.956346, 27.962268], [0.554771, 5.748814, 27.931642], [-0.91483, 4.261156, 30.074581], [6.422458, 1.728696, 30.354635], [0.624252, 4.529356, 0.988843], [7.96154, 1.996896, 1.268897], [6.491939, 0.509238, 3.411836], [0.622442, 3.301706, 3.381211], [7.958357, 2.042301, 5.490946], [0.616958, 4.550581, 5.807181], [6.486524, 0.843596, 7.707539], [7.902068, 2.946477, 23.2965], [6.435975, 1.336462, 21.414758], [0.570916, 4.17412, 21.056302], [7.910161, 2.541914, 19.194436], [-0.888614, 5.387071, 18.822816], [0.580263, 3.746804, 16.9704], [7.925324, 1.305577, 16.597514], [-0.878614, 4.952475, 14.745965], [6.466447, 2.511248, 14.373079], [7.935324, 0.870981, 12.520663], [-0.863451, 3.716138, 12.149042], [6.475794, 2.083932, 10.287177], [0.610735, 4.92159, 9.92872], [-0.855358, 3.311575, 8.046978]]}}, {"cell": "(10-11) twin boundary with one Nb", "site": "in place of one Ti, 0.1 Å from site 3, with like sites only 2.87 Å apart, 12 neighbours at 2.65–3.06 Å and the next at 3.92", "energy_from_the_grain_eV": -0.094, "k_mesh": [4, 6, 1], "energy_eV": -212425.13480976876, "stress_GPa": [[2.0071, 0.0045, -0.1121], [0.0045, -0.5169, 0.2248], [-0.1121, 0.2248, -0.6292]], "total_site_moment_bohr_magnetons": 0.0, "start_made_by": "relaxation in the learned potential PET-MAD", "start_angstrom": {"symbols": ["Ti", "Ti", "Ti", "Ti", "Ti", "Ti", "Ti", "Ti", "Ti", "Ti", "Ti", "Ti", "Ti", "Ti", "Ti", "Ti", "Ti", "Ti", "Ti", "Ti", "Ti", "Ti", "Ti", "Ti", "Ti", "Ti", "Ti", "Ti", "Ti", "Ti", "Ti", "Ti", "Ti", "Ti", "Ti", "Nb", "Ti", "Ti", "Ti", "Ti", "Ti", "Ti", "Ti", "Ti", "Ti", "Ti", "Ti", "Ti", "Ti", "Ti", "Ti", "Ti", "Ti", "Ti", "Ti", "Ti", "Ti", "Ti", "Ti", "Ti", "Ti", "Ti", "Ti", "Ti", "Ti", "Ti", "Ti", "Ti", "Ti", "Ti", "Ti", "Ti", "Ti", "Ti", "Ti", "Ti", "Ti", "Ti", "Ti", "Ti", "Ti", "Ti", "Ti", "Ti"], "cell": [[8.8053, 0.0, 0.0], [-1.46755, 5.287906, 0.0], [-0.073378, 0.969449, 31.313173]], "positions": [[3.496717, 5.411071, 23.633186], [3.497641, 1.700533, 25.536856], [2.027125, 4.208856, 25.855017], [0.550125, 2.958069, 27.961588], [3.502488, 5.736426, 27.932483], [2.019718, 4.256482, 30.077563], [0.547983, 1.732603, 30.334042], [3.560934, 4.508627, 0.983878], [2.084505, 1.989913, 1.277526], [0.61601, 0.533788, 3.456179], [3.56948, 3.301395, 3.378547], [2.093028, 2.055689, 5.497161], [3.552384, 4.556183, 5.814241], [0.62176, 0.851064, 7.720261], [2.035265, 2.942452, 23.298378], [0.568395, 1.333935, 21.417464], [3.506601, 4.172607, 21.05568], [2.041832, 2.541546, 19.196534], [2.048326, 5.387462, 18.824653], [3.516998, 3.748658, 16.975967], [2.055972, 1.307759, 16.601446], [2.057962, 4.955882, 14.754268], [0.597452, 2.515385, 14.379791], [2.067019, 0.875749, 12.530882], [2.073859, 3.721726, 12.159643], [0.60948, 2.090377, 10.299579], [3.546613, 4.92928, 9.940281], [2.081712, 3.319726, 8.054711], [6.432405, 5.410585, 23.639292], [6.428097, 1.701783, 25.530583], [4.954919, 4.207502, 25.845031], [3.492533, 2.948348, 27.966287], [6.428939, 5.740048, 27.897248], [4.97772, 4.240781, 30.087238], [3.493186, 1.728724, 30.362134], [6.495474, 4.577505, 1.069617], [5.05092, 1.958865, 1.267573], [3.566017, 0.507272, 3.420322], [6.495139, 3.290123, 3.395285], [5.018228, 2.049979, 5.508272], [6.491392, 4.556269, 5.839075], [3.553227, 0.851375, 7.720515], [4.968591, 2.942601, 23.292342], [3.501838, 1.335071, 21.415014], [6.443212, 4.1731, 21.057965], [4.977212, 2.541944, 19.198149], [4.983322, 5.388024, 18.825469], [6.452295, 3.748024, 16.975393], [4.991606, 1.308355, 16.602433], [4.992777, 4.955713, 14.752933], [3.533058, 2.515341, 14.380336], [5.00128, 0.876372, 12.530337], [5.00831, 3.722811, 12.157202], [3.540514, 2.090497, 10.297964], [6.482139, 4.930012, 9.936871], [5.013953, 3.317418, 8.062317], [0.563142, 5.409772, 23.634736], [0.566196, 1.703096, 25.533431], [-0.904001, 4.20726, 25.846986], [6.424079, 2.954579, 27.96014], [0.55547, 5.746611, 27.931585], [-0.924665, 4.26655, 30.072919], [6.435893, 1.694314, 30.314347], [0.633561, 4.529715, 0.987525], [7.954876, 1.994429, 1.254261], [6.502743, 0.518935, 3.460102], [0.608662, 3.315729, 3.383057], [7.963188, 2.050199, 5.517471], [0.618895, 4.562813, 5.818324], [6.485426, 0.852363, 7.718116], [7.903818, 2.943282, 23.292363], [6.438181, 1.333762, 21.416461], [0.574227, 4.172484, 21.056649], [7.911922, 2.541424, 19.198697], [-0.887102, 5.387344, 18.826325], [0.581238, 3.748331, 16.975833], [7.927088, 1.307768, 16.602761], [-0.877802, 4.955938, 14.752667], [6.468294, 2.515307, 14.379512], [7.936722, 0.875799, 12.52901], [-0.86193, 3.721991, 12.156431], [6.476719, 2.090151, 10.29894], [0.614274, 4.927715, 9.940912], [-0.850318, 3.318509, 8.067405]]}, "relaxed_by_dft_angstrom": {"symbols": ["Ti", "Ti", "Ti", "Ti", "Ti", "Ti", "Ti", "Ti", "Ti", "Ti", "Ti", "Ti", "Ti", "Ti", "Ti", "Ti", "Ti", "Ti", "Ti", "Ti", "Ti", "Ti", "Ti", "Ti", "Ti", "Ti", "Ti", "Ti", "Ti", "Ti", "Ti", "Ti", "Ti", "Ti", "Ti", "Nb", "Ti", "Ti", "Ti", "Ti", "Ti", "Ti", "Ti", "Ti", "Ti", "Ti", "Ti", "Ti", "Ti", "Ti", "Ti", "Ti", "Ti", "Ti", "Ti", "Ti", "Ti", "Ti", "Ti", "Ti", "Ti", "Ti", "Ti", "Ti", "Ti", "Ti", "Ti", "Ti", "Ti", "Ti", "Ti", "Ti", "Ti", "Ti", "Ti", "Ti", "Ti", "Ti", "Ti", "Ti", "Ti", "Ti", "Ti", "Ti"], "cell": [[8.8053, 0.0, 0.0], [-1.46755, 5.287906, 0.0], [-0.073378, 0.969449, 31.313173]], "positions": [[3.501122, 5.407402, 23.633069], [3.498867, 1.6986, 25.530794], [2.029065, 4.207655, 25.856394], [0.56021, 2.950662, 27.964803], [3.498708, 5.730075, 27.927726], [2.022026, 4.257141, 30.085086], [0.545151, 1.737335, 30.351332], [3.541883, 4.490454, 0.973039], [2.084771, 1.964257, 1.266417], [0.608796, 0.530938, 3.464234], [3.56612, 3.305204, 3.373691], [2.091046, 2.06901, 5.491835], [3.552943, 4.565509, 5.818332], [0.617446, 0.858987, 7.718171], [2.037605, 2.939937, 23.298612], [0.570446, 1.32952, 21.418417], [3.508807, 4.168899, 21.055123], [2.04348, 2.537767, 19.196662], [2.049733, 5.383803, 18.826494], [3.518508, 3.746356, 16.975625], [2.056773, 1.30591, 16.601932], [2.058297, 4.955624, 14.752799], [0.596294, 2.515456, 14.379431], [2.065532, 0.878689, 12.528476], [2.071598, 3.724713, 12.158232], [0.606696, 2.09517, 10.297963], [3.54486, 4.934832, 9.937467], [2.079157, 3.324774, 8.055903], [6.435015, 5.406512, 23.642325], [6.427807, 1.701315, 25.535821], [4.955811, 4.207912, 25.845103], [3.49915, 2.943897, 27.958515], [6.421377, 5.738291, 27.887617], [4.98789, 4.240306, 30.097987], [3.490931, 1.723929, 30.340142], [6.487134, 4.603844, 1.10332], [5.049296, 1.941496, 1.27259], [3.560691, 0.51798, 3.444932], [6.491194, 3.277697, 3.394177], [5.018904, 2.061192, 5.507779], [6.488949, 4.56366, 5.829], [3.551565, 0.857413, 7.715804], [4.972056, 2.940228, 23.29274], [3.50385, 1.330198, 21.416714], [6.446334, 4.167859, 21.059662], [4.979699, 2.538051, 19.198869], [4.98591, 5.383473, 18.826032], [6.453755, 3.746316, 16.974684], [4.991961, 1.305845, 16.602965], [4.992975, 4.956057, 14.752629], [3.531967, 2.515402, 14.380493], [4.999664, 0.878905, 12.528193], [5.006247, 3.724359, 12.1568], [3.539068, 2.094948, 10.296639], [6.481258, 4.934517, 9.937388], [5.013005, 3.324923, 8.062351], [0.563435, 5.405819, 23.635514], [0.57054, 1.700843, 25.533119], [-0.901463, 4.205589, 25.85281], [6.424893, 2.959577, 27.97063], [0.561443, 5.741239, 27.929588], [-0.934827, 4.264423, 30.059604], [6.437747, 1.692327, 30.321533], [0.659805, 4.517094, 0.976813], [7.94136, 2.01046, 1.253883], [6.503942, 0.517448, 3.462884], [0.616278, 3.318774, 3.374017], [7.960637, 2.059634, 5.514641], [0.617162, 4.57159, 5.816407], [6.486404, 0.85783, 7.718882], [7.905623, 2.937971, 23.297094], [6.441311, 1.328511, 21.415673], [0.576327, 4.167881, 21.057005], [7.913752, 2.538836, 19.19814], [-0.885752, 5.383593, 18.827381], [0.583148, 3.746762, 16.974887], [7.927648, 1.305684, 16.602552], [-0.877043, 4.955831, 14.751674], [6.466724, 2.515321, 14.379157], [7.935596, 0.87887, 12.528056], [-0.863463, 3.724431, 12.156306], [6.474942, 2.095668, 10.298985], [0.612059, 4.935074, 9.938293], [-0.853143, 3.325572, 8.063106]]}}, {"cell": "(10-11) twin boundary with one Nb", "site": "in place of one Ti, 0.1 Å from site 1, with like sites only 2.94 Å apart, 13 neighbours at 2.74–3.14 Å and the next at 3.97", "energy_from_the_grain_eV": -0.058, "k_mesh": [4, 6, 1], "energy_eV": -212425.0990563796, "stress_GPa": [[1.9489, 0.0062, -0.1109], [0.0062, -0.4786, 0.2741], [-0.1109, 0.2741, -0.6375]], "total_site_moment_bohr_magnetons": 0.0, "start_made_by": "relaxation in the learned potential PET-MAD", "start_angstrom": {"symbols": ["Ti", "Ti", "Ti", "Ti", "Ti", "Ti", "Ti", "Ti", "Ti", "Ti", "Ti", "Ti", "Ti", "Ti", "Ti", "Ti", "Ti", "Ti", "Ti", "Ti", "Ti", "Ti", "Ti", "Ti", "Ti", "Ti", "Ti", "Ti", "Ti", "Ti", "Ti", "Ti", "Ti", "Ti", "Ti", "Ti", "Ti", "Ti", "Ti", "Ti", "Ti", "Ti", "Ti", "Ti", "Ti", "Ti", "Ti", "Ti", "Ti", "Ti", "Ti", "Ti", "Ti", "Ti", "Ti", "Ti", "Ti", "Ti", "Ti", "Ti", "Nb", "Ti", "Ti", "Ti", "Ti", "Ti", "Ti", "Ti", "Ti", "Ti", "Ti", "Ti", "Ti", "Ti", "Ti", "Ti", "Ti", "Ti", "Ti", "Ti", "Ti", "Ti", "Ti", "Ti"], "cell": [[8.8053, 0.0, 0.0], [-1.46755, 5.287906, 0.0], [-0.073378, 0.969449, 31.313173]], "positions": [[3.496929, 5.417091, 23.63505], [3.492684, 1.711912, 25.54196], [2.023428, 4.23225, 25.827489], [0.573776, 2.950362, 27.969306], [3.49718, 5.75508, 27.937569], [2.017959, 4.277115, 30.112845], [0.564993, 1.709009, 30.366003], [3.560299, 4.529755, 1.002184], [2.091772, 1.995944, 1.285023], [0.627618, 0.508956, 3.428758], [3.556961, 3.304749, 3.392356], [2.090915, 2.042643, 5.503143], [3.553642, 4.551451, 5.817978], [0.61752, 0.846482, 7.715806], [2.033668, 2.945959, 23.293184], [0.568443, 1.340066, 21.409927], [3.508912, 4.177001, 21.056353], [2.043953, 2.544883, 19.192583], [2.049411, 5.39017, 18.820264], [3.517909, 3.750099, 16.971199], [2.055946, 1.309025, 16.597147], [2.057326, 4.955317, 14.749769], [0.597313, 2.514917, 14.375606], [2.066443, 0.873619, 12.526079], [2.073242, 3.719743, 12.153386], [0.606378, 2.086615, 10.295021], [3.547584, 4.924786, 9.935985], [2.082552, 3.313114, 8.057887], [6.434844, 5.412482, 23.637811], [6.432354, 1.700491, 25.542264], [4.9613, 4.212742, 25.86148], [3.459279, 2.963995, 27.968254], [6.427243, 5.754114, 27.93807], [4.958105, 4.258056, 30.077483], [3.486246, 1.734315, 30.360638], [6.499733, 4.523586, 0.998506], [5.029151, 1.997513, 1.275339], [3.561836, 0.511685, 3.427187], [6.492211, 3.301192, 3.389221], [5.025649, 2.044634, 5.501295], [6.489158, 4.550234, 5.817143], [3.554362, 0.845784, 7.716939], [4.971174, 2.947257, 23.30249], [3.505388, 1.341828, 21.409659], [6.443904, 4.174036, 21.060041], [4.978533, 2.545631, 19.193939], [4.98371, 5.390022, 18.82428], [6.451865, 3.749641, 16.97053], [4.991953, 1.309346, 16.59849], [4.992965, 4.955039, 14.748452], [3.532535, 2.514644, 14.37548], [5.001643, 0.873488, 12.526559], [5.008314, 3.719348, 12.153438], [3.542005, 2.086479, 10.294579], [6.482551, 4.92473, 9.93513], [5.016348, 3.313096, 8.055964], [0.564206, 5.417051, 23.612572], [0.571249, 1.689965, 25.539498], [-0.907183, 4.204022, 25.844931], [6.426291, 2.964616, 27.969542], [0.561547, 5.712148, 27.93814], [-0.90654, 4.247815, 30.095203], [6.425541, 1.724206, 30.365808], [0.6291, 4.533168, 1.028655], [7.969449, 1.990165, 1.283908], [6.496107, 0.509044, 3.422933], [0.621628, 3.30045, 3.399635], [7.959047, 2.042873, 5.501619], [0.619311, 4.550086, 5.823477], [6.48778, 0.845792, 7.716544], [7.906898, 2.941706, 23.296246], [6.438983, 1.338847, 21.415538], [0.573438, 4.17619, 21.04849], [7.911006, 2.544797, 19.19339], [-0.888405, 5.390086, 18.821201], [0.581703, 3.750018, 16.972266], [7.925913, 1.309128, 16.599025], [-0.877456, 4.955879, 14.749437], [6.467991, 2.514768, 14.375579], [7.935995, 0.873879, 12.525474], [-0.862335, 3.719517, 12.153464], [6.477052, 2.086568, 10.294023], [0.611989, 4.924747, 9.934499], [-0.854938, 3.312791, 8.056352]]}, "relaxed_by_dft_angstrom": {"symbols": ["Ti", "Ti", "Ti", "Ti", "Ti", "Ti", "Ti", "Ti", "Ti", "Ti", "Ti", "Ti", "Ti", "Ti", "Ti", "Ti", "Ti", "Ti", "Ti", "Ti", "Ti", "Ti", "Ti", "Ti", "Ti", "Ti", "Ti", "Ti", "Ti", "Ti", "Ti", "Ti", "Ti", "Ti", "Ti", "Ti", "Ti", "Ti", "Ti", "Ti", "Ti", "Ti", "Ti", "Ti", "Ti", "Ti", "Ti", "Ti", "Ti", "Ti", "Ti", "Ti", "Ti", "Ti", "Ti", "Ti", "Ti", "Ti", "Ti", "Ti", "Nb", "Ti", "Ti", "Ti", "Ti", "Ti", "Ti", "Ti", "Ti", "Ti", "Ti", "Ti", "Ti", "Ti", "Ti", "Ti", "Ti", "Ti", "Ti", "Ti", "Ti", "Ti", "Ti", "Ti"], "cell": [[8.8053, 0.0, 0.0], [-1.46755, 5.287906, 0.0], [-0.073378, 0.969449, 31.313173]], "positions": [[3.497119, 5.415009, 23.634874], [3.495879, 1.707117, 25.537929], [2.031236, 4.212147, 25.826903], [0.591243, 2.948765, 27.969215], [3.509693, 5.755126, 27.934981], [2.020532, 4.268316, 30.117283], [0.561448, 1.719591, 30.374304], [3.559524, 4.540188, 1.004855], [2.093602, 1.9959, 1.284004], [0.622367, 0.514274, 3.4252], [3.558886, 3.308425, 3.390719], [2.087835, 2.048371, 5.500414], [3.552411, 4.55563, 5.818628], [0.615919, 0.849689, 7.716789], [2.038962, 2.936642, 23.287197], [0.570466, 1.328401, 21.413487], [3.511295, 4.173215, 21.05706], [2.045483, 2.54038, 19.195501], [2.051245, 5.385143, 18.824085], [3.519261, 3.748344, 16.971611], [2.057776, 1.307645, 16.600358], [2.05841, 4.955992, 14.750065], [0.596779, 2.51552, 14.37725], [2.065149, 0.876788, 12.525918], [2.071276, 3.72196, 12.154526], [0.604949, 2.090169, 10.295745], [3.545037, 4.92912, 9.935612], [2.079291, 3.317641, 8.055842], [6.433032, 5.409211, 23.63304], [6.43279, 1.694416, 25.542327], [4.965928, 4.211073, 25.860992], [3.465491, 2.972071, 27.972178], [6.405683, 5.758597, 27.932856], [4.961387, 4.263436, 30.084273], [3.482085, 1.732803, 30.361472], [6.495234, 4.530888, 1.006497], [5.025504, 2.005959, 1.273755], [3.557779, 0.518807, 3.429244], [6.495637, 3.305058, 3.394332], [5.024255, 2.049718, 5.502405], [6.487123, 4.554788, 5.81946], [3.551032, 0.849611, 7.715028], [4.9705, 2.945669, 23.300654], [3.505683, 1.334411, 21.413121], [6.446642, 4.169947, 21.054349], [4.978427, 2.540876, 19.193648], [4.985733, 5.386385, 18.823917], [6.453929, 3.748054, 16.972177], [4.992706, 1.307565, 16.599522], [4.993233, 4.956251, 14.749532], [3.53173, 2.515411, 14.377016], [5.000272, 0.876933, 12.526066], [5.00601, 3.722173, 12.153855], [3.539515, 2.090001, 10.295149], [6.480716, 4.928824, 9.935865], [5.013922, 3.317484, 8.057394], [0.569128, 5.404546, 23.624446], [0.568547, 1.696175, 25.522662], [-0.915138, 4.186623, 25.848079], [6.434808, 2.975976, 27.97107], [0.564756, 5.688257, 27.929265], [-0.913455, 4.241951, 30.094971], [6.42378, 1.721658, 30.356538], [0.631309, 4.536476, 1.02032], [7.963527, 1.996149, 1.280427], [6.492636, 0.513472, 3.42427], [0.623799, 3.302115, 3.394259], [7.95772, 2.048015, 5.502117], [0.616216, 4.555077, 5.819247], [6.486113, 0.849359, 7.716114], [7.90768, 2.938675, 23.292873], [6.440276, 1.332025, 21.414617], [0.576025, 4.167191, 21.051101], [7.914446, 2.540265, 19.193477], [-0.88491, 5.385411, 18.823098], [0.583786, 3.748078, 16.973276], [7.92735, 1.307271, 16.598839], [-0.876419, 4.956213, 14.750358], [6.466694, 2.515972, 14.376872], [7.935448, 0.87652, 12.526723], [-0.863912, 3.722209, 12.154707], [6.475197, 2.089854, 10.295884], [0.610386, 4.928601, 9.935398], [-0.856359, 3.317778, 8.056484]]}}, {"cell": "(10-11) twin boundary with one Nb", "site": "in place of one Ti, 0.0 Å from site 7, with like sites only 2.94 Å apart, 12 neighbours at 2.82–2.96 Å and the next at 4.03", "energy_from_the_grain_eV": -0.009, "k_mesh": [4, 6, 1], "energy_eV": -212425.04939716455, "stress_GPa": [[1.9374, -0.0003, -0.0998], [-0.0003, -0.5418, 0.2477], [-0.0998, 0.2477, -0.6371]], "total_site_moment_bohr_magnetons": 0.0, "start_made_by": "relaxation in the learned potential PET-MAD", "start_angstrom": {"symbols": ["Ti", "Ti", "Ti", "Ti", "Ti", "Ti", "Ti", "Ti", "Ti", "Ti", "Ti", "Ti", "Ti", "Ti", "Ti", "Ti", "Ti", "Ti", "Ti", "Ti", "Ti", "Ti", "Ti", "Ti", "Ti", "Ti", "Ti", "Ti", "Ti", "Ti", "Ti", "Ti", "Ti", "Ti", "Ti", "Ti", "Ti", "Ti", "Ti", "Ti", "Ti", "Ti", "Ti", "Ti", "Ti", "Ti", "Ti", "Ti", "Ti", "Ti", "Ti", "Ti", "Ti", "Ti", "Ti", "Ti", "Nb", "Ti", "Ti", "Ti", "Ti", "Ti", "Ti", "Ti", "Ti", "Ti", "Ti", "Ti", "Ti", "Ti", "Ti", "Ti", "Ti", "Ti", "Ti", "Ti", "Ti", "Ti", "Ti", "Ti", "Ti", "Ti", "Ti", "Ti"], "cell": [[8.8053, 0.0, 0.0], [-1.46755, 5.287906, 0.0], [-0.073378, 0.969449, 31.313173]], "positions": [[3.492588, 5.421012, 23.644281], [3.488032, 1.729504, 25.560316], [2.013216, 4.240744, 25.861786], [0.551593, 2.968444, 27.978383], [3.489055, 5.7611, 27.944773], [2.026003, 4.265431, 30.08991], [0.549623, 1.734255, 30.372072], [3.56198, 4.532521, 1.001039], [2.092673, 2.001014, 1.285443], [0.625695, 0.511238, 3.421799], [3.556572, 3.30457, 3.391601], [2.08911, 2.042512, 5.498023], [3.553309, 4.550071, 5.815011], [0.618267, 0.843644, 7.71284], [2.029997, 2.946448, 23.311083], [0.573665, 1.331564, 21.396375], [3.515336, 4.170653, 21.053679], [2.047084, 2.539046, 19.183625], [2.051436, 5.381693, 18.821214], [3.520951, 3.743482, 16.966339], [2.058745, 1.301222, 16.592392], [2.05969, 4.948675, 14.745305], [0.59891, 2.507939, 14.372503], [2.067875, 0.868137, 12.522596], [2.074686, 3.714177, 12.149867], [0.607411, 2.082968, 10.290985], [3.54782, 4.921023, 9.93235], [2.08201, 3.311055, 8.05289], [6.435872, 5.417222, 23.647208], [6.429726, 1.715447, 25.540593], [4.956785, 4.225453, 25.861912], [3.481337, 2.970786, 27.972608], [6.433809, 5.752693, 27.943016], [4.957582, 4.264945, 30.082498], [3.492353, 1.737094, 30.369009], [6.495773, 4.532613, 1.002491], [5.029455, 2.000863, 1.2791], [3.561395, 0.510391, 3.420878], [6.48975, 3.304852, 3.392485], [5.024014, 2.042598, 5.499397], [6.48889, 4.550429, 5.816528], [3.553376, 0.843464, 7.713422], [4.976057, 2.956982, 23.299045], [3.504343, 1.342215, 21.404439], [6.444151, 4.1661, 21.056923], [4.9808, 2.536467, 19.189777], [4.987101, 5.380099, 18.825908], [6.453967, 3.740276, 16.967803], [4.993936, 1.301116, 16.59604], [4.994957, 4.947955, 14.744123], [3.534832, 2.507628, 14.371709], [5.003371, 0.868074, 12.522098], [5.00971, 3.714014, 12.149635], [3.542586, 2.082481, 10.290317], [6.483433, 4.920569, 9.931408], [5.016509, 3.310451, 8.05305], [0.554829, 5.434194, 23.617747], [0.56876, 1.697878, 25.588093], [-0.905079, 4.217365, 25.855218], [6.424804, 2.961737, 27.969079], [0.553882, 5.754476, 27.981907], [-0.918963, 4.264106, 30.093279], [6.424607, 1.733821, 30.366599], [0.626013, 4.533536, 0.997464], [7.962656, 1.999638, 1.285088], [6.494607, 0.511577, 3.422677], [0.620061, 3.306285, 3.39145], [7.959795, 2.042414, 5.498114], [0.618216, 4.550766, 5.814981], [6.487284, 0.843485, 7.713246], [7.91161, 2.937684, 23.298196], [6.440041, 1.332399, 21.421343], [0.581449, 4.157781, 21.045078], [7.914654, 2.535159, 19.189652], [-0.883967, 5.37731, 18.817603], [0.5842, 3.742424, 16.968057], [7.928064, 1.300083, 16.596754], [-0.875881, 4.949215, 14.746019], [6.469902, 2.507402, 14.372665], [7.937793, 0.868376, 12.521234], [-0.861205, 3.713659, 12.150512], [6.47842, 2.082538, 10.289911], [0.612459, 4.920483, 9.931868], [-0.853735, 3.310628, 8.052237]]}, "relaxed_by_dft_angstrom": {"symbols": ["Ti", "Ti", "Ti", "Ti", "Ti", "Ti", "Ti", "Ti", "Ti", "Ti", "Ti", "Ti", "Ti", "Ti", "Ti", "Ti", "Ti", "Ti", "Ti", "Ti", "Ti", "Ti", "Ti", "Ti", "Ti", "Ti", "Ti", "Ti", "Ti", "Ti", "Ti", "Ti", "Ti", "Ti", "Ti", "Ti", "Ti", "Ti", "Ti", "Ti", "Ti", "Ti", "Ti", "Ti", "Ti", "Ti", "Ti", "Ti", "Ti", "Ti", "Ti", "Ti", "Ti", "Ti", "Ti", "Ti", "Nb", "Ti", "Ti", "Ti", "Ti", "Ti", "Ti", "Ti", "Ti", "Ti", "Ti", "Ti", "Ti", "Ti", "Ti", "Ti", "Ti", "Ti", "Ti", "Ti", "Ti", "Ti", "Ti", "Ti", "Ti", "Ti", "Ti", "Ti"], "cell": [[8.8053, 0.0, 0.0], [-1.46755, 5.287906, 0.0], [-0.073378, 0.969449, 31.313173]], "positions": [[3.516233, 5.41284, 23.653099], [3.497794, 1.737094, 25.560491], [2.016913, 4.232205, 25.864498], [0.555277, 2.973766, 27.967527], [3.492785, 5.755543, 27.952638], [2.022835, 4.267374, 30.091826], [0.551384, 1.733687, 30.362624], [3.560186, 4.534532, 1.001114], [2.08979, 2.002064, 1.278879], [0.621352, 0.514884, 3.421568], [3.558441, 3.307353, 3.390208], [2.087494, 2.047687, 5.496097], [3.55153, 4.553687, 5.815998], [0.615635, 0.848163, 7.711708], [2.033597, 2.941286, 23.299621], [0.572376, 1.321363, 21.39649], [3.511284, 4.168218, 21.064568], [2.054635, 2.530114, 19.187972], [2.056805, 5.37866, 18.823134], [3.522677, 3.743639, 16.968981], [2.061329, 1.300382, 16.596564], [2.061984, 4.949813, 14.747039], [0.598105, 2.509961, 14.374197], [2.067163, 0.872114, 12.522913], [2.072319, 3.71705, 12.151446], [0.606072, 2.086579, 10.291545], [3.545569, 4.925645, 9.931231], [2.078995, 3.315783, 8.051791], [6.420142, 5.398093, 23.655147], [6.432643, 1.711905, 25.557603], [4.963143, 4.225393, 25.861288], [3.491412, 2.963695, 27.977487], [6.428072, 5.748619, 27.952201], [4.956978, 4.266958, 30.088379], [3.489547, 1.733824, 30.36827], [6.49585, 4.535699, 1.000045], [5.026912, 2.003455, 1.278835], [3.556304, 0.515786, 3.420128], [6.492785, 3.307806, 3.389384], [5.022356, 2.047718, 5.496727], [6.486067, 4.554081, 5.815356], [3.550409, 0.848028, 7.711288], [4.972137, 2.932776, 23.310895], [3.507942, 1.331769, 21.404854], [6.452593, 4.156576, 21.066649], [4.98159, 2.536091, 19.198093], [4.990844, 5.378603, 18.828575], [6.454939, 3.743289, 16.964637], [4.996266, 1.301685, 16.600234], [4.994943, 4.951794, 14.744133], [3.534953, 2.509707, 14.374773], [5.00172, 0.87249, 12.520921], [5.006619, 3.71724, 12.149907], [3.540489, 2.086783, 10.290986], [6.480754, 4.925875, 9.931517], [5.014339, 3.315958, 8.052412], [0.55245, 5.424311, 23.607053], [0.563894, 1.719907, 25.569779], [-0.906228, 4.222418, 25.855898], [6.427982, 2.959563, 27.973687], [0.553218, 5.756897, 27.970165], [-0.914861, 4.266814, 30.089543], [6.421959, 1.732583, 30.365961], [0.624719, 4.534914, 1.000532], [7.960969, 2.003534, 1.279048], [6.491468, 0.51663, 3.420871], [0.623182, 3.30629, 3.388921], [7.957137, 2.048228, 5.496411], [0.61679, 4.553309, 5.815438], [6.485853, 0.847898, 7.711585], [7.913767, 2.909564, 23.296693], [6.440323, 1.326021, 21.413407], [0.579627, 4.143784, 21.031976], [7.909232, 2.532639, 19.186157], [-0.886211, 5.375247, 18.813958], [0.587649, 3.741863, 16.97148], [7.928728, 1.299812, 16.595138], [-0.873819, 4.950151, 14.746543], [6.467868, 2.510671, 14.371961], [7.937483, 0.871743, 12.522406], [-0.862657, 3.717667, 12.151039], [6.476005, 2.086933, 10.291522], [0.610574, 4.925412, 9.932074], [-0.855928, 3.315857, 8.052234]]}}, {"cell": "clean Σ7(0001) twist boundary", "k_mesh": [5, 5, 1], "energy_eV": -210364.32520815844, "stress_GPa": [[0.4088, 0.0046, 0.0438], [0.0046, 0.4026, -0.0083], [0.0438, -0.0083, -0.0734]], "total_site_moment_bohr_magnetons": 0.0, "start_made_by": "relaxation in the learned potential PET-MAD", "start_angstrom": {"symbols": ["Ti", "Ti", "Ti", "Ti", "Ti", "Ti", "Ti", "Ti", "Ti", "Ti", "Ti", "Ti", "Ti", "Ti", "Ti", "Ti", "Ti", "Ti", "Ti", "Ti", "Ti", "Ti", "Ti", "Ti", "Ti", "Ti", "Ti", "Ti", "Ti", "Ti", "Ti", "Ti", "Ti", "Ti", "Ti", "Ti", "Ti", "Ti", "Ti", "Ti", "Ti", "Ti", "Ti", "Ti", "Ti", "Ti", "Ti", "Ti", "Ti", "Ti", "Ti", "Ti", "Ti", "Ti", "Ti", "Ti", "Ti", "Ti", "Ti", "Ti", "Ti", "Ti", "Ti", "Ti", "Ti", "Ti", "Ti", "Ti", "Ti", "Ti", "Ti", "Ti", "Ti", "Ti", "Ti", "Ti", "Ti", "Ti", "Ti", "Ti", "Ti", "Ti", "Ti", "Ti"], "cell": [[7.33775, 2.541871, 0.0], [1.46755, 7.625613, 0.0], [-0.807153, 4.109358, 27.962689]], "positions": [[0.026623, 4.550749, 22.176398], [5.825414, 6.242931, 24.492771], [1.443164, 7.153359, 22.154396], [-0.039264, 6.23098, 24.472934], [2.839313, 9.519885, 22.172895], [1.373653, 8.772107, 24.494245], [2.772875, 4.527202, 22.146873], [2.87773, 11.276286, 24.491378], [4.385766, 6.988224, 22.151148], [2.867953, 6.221687, 24.470263], [5.801226, 9.612466, 22.259482], [4.328165, 8.735731, 24.47146], [7.204472, 12.22364, 22.175711], [5.783534, 11.327519, 24.471704], [-0.05712, 4.52746, 26.816563], [8.087363, 9.731562, 1.180415], [1.414667, 7.071048, 26.822029], [0.752149, 2.10999, 1.174958], [2.874695, 9.606024, 26.821847], [2.220345, 4.650887, 1.187647], [4.339095, 12.153985, 26.8162], [3.68633, 7.198532, 1.180938], [4.343913, 7.060491, 26.81604], [3.691148, 2.105037, 1.180778], [5.809898, 9.608135, 26.809331], [5.155548, 4.652999, 1.175131], [7.278094, 12.149033, 26.82202], [6.615577, 7.187975, 1.174949], [2.20483, 8.016091, 3.504207], [8.003621, 9.708273, 5.82058], [2.246709, 2.931503, 3.525274], [0.825771, 2.035382, 5.821267], [3.702078, 5.523291, 3.525518], [2.229017, 4.646557, 5.737496], [5.16229, 8.037336, 3.526715], [3.644477, 7.270799, 5.84583], [5.152513, 2.982736, 3.5056], [5.257368, 9.73182, 5.850105], [6.65659, 5.486916, 3.502733], [5.19093, 4.739137, 5.824083], [8.069507, 8.028043, 3.524044], [6.587079, 7.105664, 5.842582], [1.187914, 5.883676, 19.805427], [6.852117, 8.249996, 17.506863], [4.00826, 4.930708, 19.802612], [2.271343, 4.645324, 17.484077], [0.864103, 8.848567, 19.831449], [6.462654, 11.196822, 17.506618], [3.422934, 7.851151, 19.801925], [1.804136, 7.528878, 17.486944], [6.150036, 6.64869, 19.827175], [4.536603, 6.490963, 17.485551], [3.073543, 10.793614, 19.823926], [-0.062819, 2.831692, 17.508059], [5.809677, 9.610839, 19.71884], [4.107738, 9.386911, 17.505388], [1.18703, 5.976793, 15.156475], [6.843214, 8.282229, 12.840503], [3.912207, 4.888755, 15.156302], [2.230226, 4.648986, 12.827987], [8.110665, 11.428146, 15.162122], [6.428339, 11.178031, 12.840684], [3.492051, 7.798444, 15.161759], [1.814521, 7.558761, 12.834696], [6.215722, 6.700261, 15.162282], [4.538192, 6.460579, 12.835219], [1.601905, 3.080992, 15.156294], [-0.080422, 2.830876, 12.834856], [5.800017, 9.610037, 15.168991], [4.118037, 9.370268, 12.840676], [1.178126, 6.009026, 10.490115], [6.842329, 8.375347, 8.191551], [3.922505, 4.872112, 10.49159], [2.220566, 4.648183, 8.278138], [8.093062, 11.42733, 10.488919], [4.9567, 3.465408, 8.173052], [3.493641, 7.768059, 10.511427], [1.880207, 7.610332, 8.169803], [6.226108, 6.730145, 10.510034], [4.607309, 6.407872, 8.195053], [1.567589, 3.0622, 10.49036], [7.16614, 5.410455, 8.165529], [5.7589, 9.613698, 10.512901], [4.021983, 9.328314, 8.194366]]}, "relaxed_by_dft_angstrom": {"symbols": ["Ti", "Ti", "Ti", "Ti", "Ti", "Ti", "Ti", "Ti", "Ti", "Ti", "Ti", "Ti", "Ti", "Ti", "Ti", "Ti", "Ti", "Ti", "Ti", "Ti", "Ti", "Ti", "Ti", "Ti", "Ti", "Ti", "Ti", "Ti", "Ti", "Ti", "Ti", "Ti", "Ti", "Ti", "Ti", "Ti", "Ti", "Ti", "Ti", "Ti", "Ti", "Ti", "Ti", "Ti", "Ti", "Ti", "Ti", "Ti", "Ti", "Ti", "Ti", "Ti", "Ti", "Ti", "Ti", "Ti", "Ti", "Ti", "Ti", "Ti", "Ti", "Ti", "Ti", "Ti", "Ti", "Ti", "Ti", "Ti", "Ti", "Ti", "Ti", "Ti", "Ti", "Ti", "Ti", "Ti", "Ti", "Ti", "Ti", "Ti", "Ti", "Ti", "Ti", "Ti"], "cell": [[7.33775, 2.541871, 0.0], [1.46755, 7.625613, 0.0], [-0.807153, 4.109358, 27.962689]], "positions": [[0.007538, 4.531087, 22.194856], [5.830472, 6.239214, 24.503041], [1.451933, 7.139139, 22.212168], [-0.025719, 6.205534, 24.46635], [2.840224, 9.545436, 22.193443], [1.378052, 8.770845, 24.504069], [2.784829, 4.533236, 22.210653], [2.882158, 11.272352, 24.502992], [4.376082, 6.989799, 22.211891], [2.869798, 6.218972, 24.490351], [5.806058, 9.609981, 22.290383], [4.308313, 8.737464, 24.465899], [7.233891, 12.211301, 22.194242], [5.804477, 11.345759, 24.466899], [-0.050602, 4.526741, 26.825124], [8.080845, 9.732282, 1.171854], [1.408092, 7.073894, 26.839852], [0.749481, 2.105907, 1.159146], [2.868053, 9.599207, 26.83786], [2.221505, 4.652288, 1.194995], [4.342495, 12.149384, 26.834923], [3.684075, 7.195319, 1.170644], [4.346168, 7.063703, 26.826334], [3.687748, 2.109639, 1.162055], [5.808738, 9.606734, 26.801983], [5.16219, 4.659815, 1.159118], [7.280762, 12.153115, 26.837832], [6.622151, 7.185128, 1.157126], [2.199771, 8.019809, 3.493937], [8.022705, 9.727936, 5.802122], [2.225766, 2.913264, 3.530079], [0.796352, 2.047722, 5.802736], [3.72193, 5.521559, 3.531079], [2.224185, 4.649041, 5.706595], [5.160445, 8.040051, 3.506627], [3.654161, 7.269223, 5.785087], [5.148085, 2.986671, 3.493986], [5.245414, 9.725786, 5.786325], [6.652191, 5.488178, 3.492909], [5.190019, 4.713587, 5.803535], [8.055962, 8.053489, 3.530628], [6.578311, 7.119883, 5.78481], [1.196551, 5.907739, 19.784879], [6.871194, 8.244237, 17.512423], [3.976363, 4.930169, 19.78408], [2.26679, 4.645786, 17.474254], [0.855242, 8.858607, 19.767669], [6.449977, 11.221532, 17.511423], [3.433357, 7.825809, 19.783466], [1.798564, 7.526868, 17.47533], [6.159613, 6.646559, 19.766432], [4.530526, 6.489388, 17.475281], [3.060123, 10.783664, 19.766154], [-0.06554, 2.829856, 17.487971], [5.804268, 9.610326, 19.68794], [4.085717, 9.368309, 17.511972], [1.190667, 5.967999, 15.140462], [6.839576, 8.291023, 12.856516], [3.911244, 4.893536, 15.140491], [2.229669, 4.650717, 12.820639], [8.1058, 11.425136, 15.143399], [6.421177, 11.177827, 12.858508], [3.485732, 7.800195, 15.153199], [1.815423, 7.554941, 12.844989], [6.21482, 6.704081, 15.151989], [4.544511, 6.458828, 12.843779], [1.609066, 3.081195, 15.13847], [-0.075557, 2.833887, 12.853579], [5.800575, 9.608305, 15.176339], [4.118999, 9.365486, 12.856487], [1.159049, 6.014785, 10.484555], [6.833692, 8.351283, 8.212099], [3.944527, 4.890713, 10.485006], [2.225975, 4.648697, 8.309038], [8.095783, 11.429166, 10.509007], [4.970121, 3.475358, 8.230824], [3.499718, 7.769634, 10.521697], [1.87063, 7.612464, 8.230546], [6.23168, 6.732154, 10.521648], [4.596886, 6.433213, 8.213512], [1.580266, 3.03749, 10.485555], [7.175001, 5.400415, 8.229309], [5.763454, 9.613237, 10.522724], [4.05388, 9.328853, 8.212898]]}}, {"cell": "Σ7(0001) twist boundary with one Nb", "site": "in place of one Ti, 0.0 Å from site 2, with like sites only 2.93 Å apart, 12 neighbours at 2.70–3.21 Å and the next at 3.86", "energy_from_the_grain_eV": -0.222, "k_mesh": [5, 5, 1], "energy_eV": -212423.4429302023, "stress_GPa": [[0.3471, -0.0112, 0.0362], [-0.0112, 0.3542, -0.07], [0.0362, -0.07, -0.1136]], "total_site_moment_bohr_magnetons": 0.0, "start_made_by": "relaxation in the learned potential PET-MAD", "start_angstrom": {"symbols": ["Ti", "Ti", "Ti", "Ti", "Ti", "Ti", "Ti", "Ti", "Ti", "Ti", "Ti", "Ti", "Ti", "Ti", "Ti", "Ti", "Ti", "Ti", "Ti", "Ti", "Ti", "Ti", "Ti", "Ti", "Ti", "Ti", "Ti", "Ti", "Ti", "Ti", "Ti", "Ti", "Ti", "Ti", "Ti", "Ti", "Ti", "Ti", "Ti", "Ti", "Ti", "Ti", "Ti", "Ti", "Ti", "Ti", "Ti", "Ti", "Ti", "Ti", "Ti", "Ti", "Ti", "Ti", "Ti", "Ti", "Ti", "Ti", "Ti", "Ti", "Ti", "Ti", "Ti", "Ti", "Ti", "Ti", "Ti", "Ti", "Ti", "Ti", "Ti", "Ti", "Ti", "Ti", "Ti", "Nb", "Ti", "Ti", "Ti", "Ti", "Ti", "Ti", "Ti", "Ti"], "cell": [[7.33775, 2.541871, 0.0], [1.46755, 7.625613, 0.0], [-0.807153, 4.109358, 27.962689]], "positions": [[0.007953, 4.527363, 22.199606], [5.831372, 6.233656, 24.50716], [1.45474, 7.136547, 22.218752], [-0.023644, 6.199908, 24.470696], [2.841528, 9.541881, 22.196622], [1.380274, 8.765923, 24.510375], [2.787289, 4.52858, 22.218438], [2.884389, 11.265987, 24.508533], [4.378995, 6.983539, 22.211976], [2.871333, 6.21315, 24.496209], [5.807758, 9.606318, 22.295221], [4.310256, 8.730498, 24.471195], [7.234255, 12.207535, 22.201702], [5.805911, 11.339371, 24.473116], [-0.043466, 4.514324, 26.827556], [8.090457, 9.714406, 1.171445], [1.414195, 7.060858, 26.842779], [0.759972, 2.08968, 1.164542], [2.875909, 9.586081, 26.841307], [2.235682, 4.634032, 1.199776], [4.349268, 12.136287, 26.83886], [3.69456, 7.174885, 1.175428], [4.35192, 7.050569, 26.828658], [3.696242, 2.090897, 1.165974], [5.815238, 9.59264, 26.8046], [5.172965, 4.64087, 1.165953], [7.287828, 12.13994, 26.84167], [6.632805, 7.166243, 1.158362], [2.21305, 7.994739, 3.490142], [8.03887, 9.673718, 5.78673], [2.239033, 2.887088, 3.533814], [0.808728, 2.019673, 5.810767], [3.740205, 5.493817, 3.540032], [2.250722, 4.612949, 5.720986], [5.175538, 8.016786, 3.506185], [3.674184, 7.247317, 5.777197], [5.161339, 2.957322, 3.493479], [5.270031, 9.686866, 5.79819], [6.660644, 5.457701, 3.49179], [5.217435, 4.674511, 5.826667], [8.079775, 8.020879, 3.5287], [6.606909, 7.09265, 5.768818], [1.198967, 5.915985, 19.790465], [6.86896, 8.258754, 17.52076], [3.978565, 4.940397, 19.792668], [2.263873, 4.660388, 17.483041], [0.861175, 8.868123, 19.777015], [6.446943, 11.236716, 17.520684], [3.436317, 7.835239, 19.787583], [1.796053, 7.54119, 17.483782], [6.16566, 6.654466, 19.76998], [4.527919, 6.505368, 17.483314], [3.067364, 10.78845, 19.772384], [-0.068775, 2.843321, 17.496425], [5.807696, 9.618763, 19.694537], [4.083468, 9.382693, 17.519028], [1.187033, 5.990793, 15.14859], [6.833176, 8.319233, 12.864769], [3.908091, 4.917682, 15.1521], [2.222162, 4.678176, 12.831257], [8.102794, 11.445838, 15.154288], [6.412499, 11.204092, 12.873814], [3.480764, 7.823355, 15.15946], [1.807874, 7.579627, 12.851253], [6.211225, 6.726425, 15.160093], [4.538004, 6.48753, 12.853092], [1.607167, 3.104009, 15.147213], [-0.084956, 2.859249, 12.86769], [5.795219, 9.629903, 15.186096], [4.109022, 9.390591, 12.863837], [1.146356, 6.046402, 10.490447], [6.816219, 8.349303, 8.193216], [3.935186, 4.925379, 10.508892], [2.203189, 4.67076, 8.321229], [8.092584, 11.466127, 10.529311], [4.948261, 3.466312, 8.237859], [3.488898, 7.794798, 10.524637], [1.872241, 7.628312, 8.215483], [6.226539, 6.768096, 10.532383], [4.586763, 6.451499, 8.220512], [1.569936, 3.072595, 10.501618], [7.181859, 5.408512, 8.242402], [5.756955, 9.639372, 10.538713], [4.031171, 9.342795, 8.21301]]}, "relaxed_by_dft_angstrom": {"symbols": ["Ti", "Ti", "Ti", "Ti", "Ti", "Ti", "Ti", "Ti", "Ti", "Ti", "Ti", "Ti", "Ti", "Ti", "Ti", "Ti", "Ti", "Ti", "Ti", "Ti", "Ti", "Ti", "Ti", "Ti", "Ti", "Ti", "Ti", "Ti", "Ti", "Ti", "Ti", "Ti", "Ti", "Ti", "Ti", "Ti", "Ti", "Ti", "Ti", "Ti", "Ti", "Ti", "Ti", "Ti", "Ti", "Ti", "Ti", "Ti", "Ti", "Ti", "Ti", "Ti", "Ti", "Ti", "Ti", "Ti", "Ti", "Ti", "Ti", "Ti", "Ti", "Ti", "Ti", "Ti", "Ti", "Ti", "Ti", "Ti", "Ti", "Ti", "Ti", "Ti", "Ti", "Ti", "Ti", "Nb", "Ti", "Ti", "Ti", "Ti", "Ti", "Ti", "Ti", "Ti"], "cell": [[7.33775, 2.541871, 0.0], [1.46755, 7.625613, 0.0], [-0.807153, 4.109358, 27.962689]], "positions": [[0.011008, 4.523471, 22.194624], [5.834975, 6.230607, 24.505859], [1.460262, 7.133428, 22.221744], [-0.020004, 6.196002, 24.472301], [2.847412, 9.542049, 22.197122], [1.383544, 8.761105, 24.509325], [2.789738, 4.528165, 22.22144], [2.886589, 11.262954, 24.510082], [4.376099, 6.981421, 22.215419], [2.876003, 6.210135, 24.491507], [5.811022, 9.600275, 22.294322], [4.314844, 8.727734, 24.472902], [7.235221, 12.202552, 22.199459], [5.809809, 11.333699, 24.473681], [-0.04272, 4.511532, 26.830002], [8.092058, 9.711573, 1.173534], [1.416246, 7.058953, 26.845445], [0.76081, 2.088099, 1.171377], [2.87714, 9.585688, 26.843079], [2.235329, 4.626605, 1.199096], [4.34988, 12.133665, 26.84117], [3.693351, 7.174355, 1.178066], [4.354191, 7.048136, 26.833167], [3.692987, 2.089296, 1.171637], [5.81734, 9.591646, 26.807119], [5.173796, 4.64107, 1.16334], [7.288943, 12.138635, 26.840696], [6.630614, 7.164874, 1.160774], [2.211683, 8.000837, 3.49971], [8.023842, 9.681114, 5.795113], [2.231405, 2.887699, 3.542887], [0.79236, 2.01058, 5.840296], [3.73141, 5.498949, 3.535949], [2.233964, 4.62676, 5.717436], [5.176699, 8.024812, 3.517744], [3.672958, 7.247822, 5.784546], [5.156199, 2.963569, 3.49185], [5.270021, 9.715986, 5.818223], [6.662916, 5.462258, 3.496437], [5.196135, 4.69093, 5.806969], [8.073995, 8.023276, 3.52458], [6.604306, 7.098086, 5.783971], [1.191461, 5.923933, 19.791807], [6.867679, 8.262692, 17.517248], [3.972629, 4.943682, 19.796191], [2.264565, 4.661659, 17.483005], [0.855799, 8.875346, 19.772114], [6.448658, 11.236855, 17.515286], [3.43554, 7.841835, 19.790963], [1.797142, 7.543811, 17.483355], [6.158689, 6.661871, 19.768083], [4.52807, 6.505167, 17.480948], [3.05208, 10.799961, 19.776782], [-0.066632, 2.844997, 17.499262], [5.80067, 9.628358, 19.695407], [4.085326, 9.38606, 17.515966], [1.188572, 5.986121, 15.148252], [6.838762, 8.305007, 12.860748], [3.908786, 4.912056, 15.156024], [2.226017, 4.677801, 12.82604], [8.105762, 11.440638, 15.157514], [6.419204, 11.199324, 12.854862], [3.48257, 7.818051, 15.156411], [1.810508, 7.573064, 12.845769], [6.210837, 6.721827, 15.15857], [4.547664, 6.480485, 12.847585], [1.607919, 3.099985, 15.145181], [-0.079928, 2.856216, 12.860208], [5.79716, 9.624007, 15.184269], [4.112721, 9.387891, 12.862402], [1.150475, 6.045821, 10.48295], [6.811671, 8.366085, 8.188789], [3.933553, 4.908848, 10.516777], [2.195646, 4.671195, 8.3083], [8.101313, 11.456546, 10.536718], [4.949372, 3.462766, 8.196588], [3.493796, 7.78801, 10.519814], [1.88757, 7.621417, 8.208956], [6.228903, 6.756598, 10.520985], [4.588238, 6.45541, 8.220941], [1.57972, 3.071098, 10.495908], [7.19262, 5.425272, 8.240217], [5.7665, 9.638286, 10.551742], [4.020872, 9.348147, 8.222002]]}}, {"cell": "Σ7(0001) twist boundary with one Nb", "site": "in place of one Ti, 0.0 Å from site 1, with like sites only 2.60 Å apart, 10 neighbours at 2.59–3.01 Å and the next at 3.87", "energy_from_the_grain_eV": -0.179, "k_mesh": [5, 5, 1], "energy_eV": -212423.40005146922, "stress_GPa": [[0.3406, 0.0053, 0.04], [0.0053, 0.3369, -0.0022], [0.04, -0.0022, -0.0719]], "total_site_moment_bohr_magnetons": 0.0, "start_made_by": "relaxation in the learned potential PET-MAD", "start_angstrom": {"symbols": ["Ti", "Ti", "Ti", "Ti", "Ti", "Ti", "Ti", "Ti", "Ti", "Ti", "Ti", "Ti", "Ti", "Ti", "Ti", "Ti", "Ti", "Ti", "Ti", "Ti", "Ti", "Ti", "Ti", "Ti", "Ti", "Ti", "Ti", "Ti", "Ti", "Ti", "Ti", "Ti", "Ti", "Ti", "Ti", "Ti", "Ti", "Ti", "Ti", "Ti", "Ti", "Ti", "Ti", "Ti", "Ti", "Ti", "Ti", "Ti", "Ti", "Ti", "Ti", "Ti", "Ti", "Ti", "Ti", "Ti", "Ti", "Ti", "Ti", "Ti", "Ti", "Ti", "Ti", "Ti", "Ti", "Ti", "Ti", "Ti", "Ti", "Ti", "Ti", "Ti", "Ti", "Nb", "Ti", "Ti", "Ti", "Ti", "Ti", "Ti", "Ti", "Ti", "Ti", "Ti"], "cell": [[7.33775, 2.541871, 0.0], [1.46755, 7.625613, 0.0], [-0.807153, 4.109358, 27.962689]], "positions": [[0.004848, 4.535777, 22.20222], [5.826716, 6.244514, 24.506484], [1.448982, 7.139569, 22.221906], [-0.030218, 6.212003, 24.471062], [2.837214, 9.545598, 22.19553], [1.374333, 8.777115, 24.51006], [2.782761, 4.534811, 22.214046], [2.879375, 11.27704, 24.506594], [4.375937, 6.986609, 22.213201], [2.865626, 6.223456, 24.495658], [5.803645, 9.613525, 22.294884], [4.303502, 8.741366, 24.468933], [7.233319, 12.213278, 22.198991], [5.800392, 11.351732, 24.471232], [-0.052593, 4.531475, 26.826461], [8.078601, 9.74013, 1.172507], [1.40709, 7.079048, 26.842123], [0.747773, 2.112196, 1.159221], [2.86574, 9.604986, 26.838536], [2.219904, 4.660372, 1.19998], [4.340165, 12.154432, 26.837993], [3.681668, 7.204899, 1.172292], [4.343953, 7.069004, 26.826857], [3.688884, 2.117166, 1.163681], [5.806102, 9.611682, 26.80315], [5.161395, 4.666959, 1.159222], [7.277841, 12.157185, 26.838795], [6.619501, 7.190468, 1.158948], [2.197772, 8.020513, 3.496214], [8.020184, 9.734976, 5.806849], [2.225682, 2.910158, 3.519225], [0.800509, 2.049506, 5.801864], [3.729537, 5.530785, 3.519703], [2.223032, 4.655784, 5.688441], [5.159424, 8.044572, 3.512104], [3.657478, 7.272886, 5.791971], [5.147412, 2.995387, 3.494835], [5.244241, 9.730744, 5.787265], [6.656173, 5.49385, 3.494823], [5.192701, 4.719502, 5.804128], [8.045801, 8.063852, 3.519925], [6.57532, 7.123643, 5.792475], [1.206448, 5.907391, 19.794566], [6.876371, 8.241998, 17.523315], [3.984525, 4.928339, 19.791893], [2.270737, 4.644059, 17.484733], [0.862854, 8.85834, 19.777542], [6.453519, 11.218801, 17.520019], [3.440025, 7.826369, 19.787114], [1.803407, 7.526281, 17.485231], [6.169056, 6.642766, 19.775232], [4.534751, 6.487987, 17.485285], [3.071852, 10.778675, 19.769684], [-0.062432, 2.827051, 17.497811], [5.813689, 9.606557, 19.695292], [4.090747, 9.36616, 17.519917], [1.195954, 5.968502, 15.15377], [6.843246, 8.287824, 12.87023], [3.917981, 4.892057, 15.153409], [2.234392, 4.646285, 12.837621], [8.111602, 11.424574, 15.152487], [6.426824, 11.173387, 12.86849], [3.49129, 7.797738, 15.163041], [1.819933, 7.552633, 12.857323], [6.220716, 6.703709, 15.162792], [4.549045, 6.454364, 12.856313], [1.612914, 3.079739, 15.151287], [-0.071859, 2.829958, 12.864438], [5.805671, 9.608131, 15.18598], [4.122668, 9.362139, 12.869095], [1.16533, 6.005619, 10.512599], [6.839942, 8.349708, 8.224107], [3.947124, 4.889433, 10.508264], [2.231825, 4.642229, 8.27474], [8.100887, 11.424443, 10.516958], [4.987635, 3.472311, 8.232622], [3.507387, 7.76963, 10.535917], [1.871013, 7.605764, 8.244626], [6.235774, 6.727791, 10.533649], [4.609127, 6.42987, 8.218499], [1.589827, 3.033918, 10.509953], [7.181601, 5.386396, 8.236106], [5.770429, 9.607714, 10.534353], [4.06133, 9.315409, 8.218248]]}, "relaxed_by_dft_angstrom": {"symbols": ["Ti", "Ti", "Ti", "Ti", "Ti", "Ti", "Ti", "Ti", "Ti", "Ti", "Ti", "Ti", "Ti", "Ti", "Ti", "Ti", "Ti", "Ti", "Ti", "Ti", "Ti", "Ti", "Ti", "Ti", "Ti", "Ti", "Ti", "Ti", "Ti", "Ti", "Ti", "Ti", "Ti", "Ti", "Ti", "Ti", "Ti", "Ti", "Ti", "Ti", "Ti", "Ti", "Ti", "Ti", "Ti", "Ti", "Ti", "Ti", "Ti", "Ti", "Ti", "Ti", "Ti", "Ti", "Ti", "Ti", "Ti", "Ti", "Ti", "Ti", "Ti", "Ti", "Ti", "Ti", "Ti", "Ti", "Ti", "Ti", "Ti", "Ti", "Ti", "Ti", "Ti", "Nb", "Ti", "Ti", "Ti", "Ti", "Ti", "Ti", "Ti", "Ti", "Ti", "Ti"], "cell": [[7.33775, 2.541871, 0.0], [1.46755, 7.625613, 0.0], [-0.807153, 4.109358, 27.962689]], "positions": [[0.007027, 4.535438, 22.200321], [5.830299, 6.241984, 24.50814], [1.452383, 7.139591, 22.220859], [-0.027433, 6.209828, 24.474361], [2.841288, 9.548439, 22.198292], [1.377786, 8.773432, 24.510728], [2.784137, 4.536255, 22.215837], [2.882153, 11.275451, 24.508397], [4.374491, 6.990165, 22.219452], [2.868318, 6.221841, 24.492644], [5.805446, 9.612293, 22.295043], [4.30832, 8.740922, 24.472854], [7.234505, 12.211887, 22.197281], [5.804105, 11.348653, 24.473221], [-0.051485, 4.531217, 26.830431], [8.079142, 9.73688, 1.180249], [1.407047, 7.079209, 26.847497], [0.748067, 2.108859, 1.167917], [2.866221, 9.603091, 26.844581], [2.219915, 4.6563, 1.212863], [4.341561, 12.152974, 26.840325], [3.682067, 7.200618, 1.17704], [4.346503, 7.06731, 26.831475], [3.687515, 2.113982, 1.167926], [5.807151, 9.610976, 26.807581], [5.161366, 4.664312, 1.166873], [7.280942, 12.156752, 26.84366], [6.620426, 7.188781, 1.163424], [2.196458, 8.018646, 3.499861], [8.013798, 9.735546, 5.822017], [2.225452, 2.910049, 3.531173], [0.799928, 2.043649, 5.819965], [3.727358, 5.530503, 3.531228], [2.22254, 4.654593, 5.71381], [5.159516, 8.044099, 3.515779], [3.654534, 7.282753, 5.798525], [5.144019, 2.995771, 3.497718], [5.252758, 9.726964, 5.796539], [6.657412, 5.494044, 3.49783], [5.195003, 4.724378, 5.820101], [8.047696, 8.062337, 3.531668], [6.569101, 7.119454, 5.797628], [1.200792, 5.907848, 19.79551], [6.875455, 8.242693, 17.51789], [3.980722, 4.926817, 19.792557], [2.270961, 4.64378, 17.478653], [0.858683, 8.859161, 19.772687], [6.455034, 11.217597, 17.514888], [3.439217, 7.826021, 19.790756], [1.803557, 7.526049, 17.482461], [6.164843, 6.643346, 19.773315], [4.535483, 6.487426, 17.483004], [3.062685, 10.782781, 19.772789], [-0.061894, 2.828206, 17.496992], [5.808898, 9.609387, 19.695506], [4.091623, 9.368368, 17.517545], [1.194539, 5.968887, 15.155689], [6.842428, 8.289417, 12.858298], [3.91953, 4.890097, 15.154726], [2.23509, 4.647402, 12.826528], [8.111561, 11.422125, 15.144549], [6.428163, 11.167554, 12.856345], [3.491922, 7.796204, 15.160169], [1.828125, 7.557507, 12.843878], [6.219399, 6.702851, 15.158446], [4.552946, 6.457405, 12.84608], [1.612156, 3.076875, 15.152495], [-0.077092, 2.834696, 12.851871], [5.804881, 9.605629, 15.182128], [4.124802, 9.360343, 12.858683], [1.161393, 6.020046, 10.521565], [6.834627, 8.36193, 8.204554], [3.959299, 4.886994, 10.520484], [2.231766, 4.645509, 8.304594], [8.10077, 11.426809, 10.500062], [4.993423, 3.464755, 8.211647], [3.506874, 7.755705, 10.519514], [1.873983, 7.62787, 8.215677], [6.248333, 6.735757, 10.518147], [4.61584, 6.429121, 8.204945], [1.581885, 3.02628, 10.520595], [7.164718, 5.386712, 8.213185], [5.759201, 9.61607, 10.519453], [4.051418, 9.314348, 8.202964]]}}, {"cell": "Σ7(0001) twist boundary with one Nb", "site": "in place of one Ti, 0.0 Å from site 6, with like sites only 2.92 Å apart, 12 neighbours at 2.85–2.97 Å and the next at 4.04", "energy_from_the_grain_eV": -0.072, "k_mesh": [5, 5, 1], "energy_eV": -212423.2929742782, "stress_GPa": [[0.3464, -0.0184, 0.0461], [-0.0184, 0.3998, -0.0044], [0.0461, -0.0044, -0.2171]], "total_site_moment_bohr_magnetons": 0.0, "start_made_by": "relaxation in the learned potential PET-MAD", "start_angstrom": {"symbols": ["Ti", "Ti", "Ti", "Ti", "Ti", "Ti", "Ti", "Ti", "Ti", "Ti", "Ti", "Ti", "Ti", "Ti", "Ti", "Ti", "Ti", "Ti", "Ti", "Ti", "Ti", "Ti", "Ti", "Ti", "Ti", "Ti", "Ti", "Ti", "Ti", "Ti", "Ti", "Ti", "Ti", "Ti", "Ti", "Ti", "Ti", "Ti", "Ti", "Ti", "Ti", "Ti", "Ti", "Ti", "Ti", "Ti", "Ti", "Ti", "Ti", "Ti", "Ti", "Ti", "Ti", "Ti", "Ti", "Ti", "Ti", "Ti", "Ti", "Ti", "Ti", "Ti", "Ti", "Ti", "Ti", "Ti", "Ti", "Ti", "Ti", "Ti", "Ti", "Ti", "Ti", "Ti", "Ti", "Ti", "Ti", "Ti", "Ti", "Ti", "Ti", "Ti", "Nb", "Ti"], "cell": [[7.33775, 2.541871, 0.0], [1.46755, 7.625613, 0.0], [-0.807153, 4.109358, 27.962689]], "positions": [[0.007877, 4.533595, 22.203491], [5.831106, 6.240831, 24.508955], [1.453716, 7.138803, 22.221173], [-0.025475, 6.208052, 24.47274], [2.841298, 9.544565, 22.197778], [1.378965, 8.773388, 24.510839], [2.785918, 4.534276, 22.215546], [2.884233, 11.273619, 24.508219], [4.380154, 6.98753, 22.217183], [2.870054, 6.220446, 24.497403], [5.807289, 9.612962, 22.297495], [4.308874, 8.737958, 24.471726], [7.237061, 12.211983, 22.200447], [5.804983, 11.348655, 24.473064], [-0.046116, 4.525544, 26.828357], [8.08661, 9.730654, 1.173233], [1.412232, 7.072563, 26.843755], [0.756301, 2.104152, 1.162845], [2.872655, 9.597844, 26.840905], [2.22965, 4.65014, 1.198375], [4.346281, 12.147941, 26.838372], [3.690319, 7.192056, 1.174699], [4.349858, 7.062035, 26.829711], [3.693874, 2.10713, 1.165921], [5.812618, 9.604669, 26.804764], [5.168797, 4.656686, 1.162697], [7.28482, 12.151281, 26.841181], [6.628404, 7.181981, 1.158126], [2.209175, 8.011616, 3.493139], [8.032641, 9.709817, 5.795897], [2.234309, 2.905575, 3.531338], [0.803963, 2.036224, 5.807811], [3.734341, 5.514186, 3.534667], [2.239307, 4.63655, 5.709127], [5.169515, 8.034075, 3.505476], [3.666344, 7.264982, 5.78534], [5.156774, 2.978921, 3.497132], [5.259778, 9.713512, 5.791904], [6.660567, 5.478955, 3.491297], [5.208228, 4.700813, 5.806749], [8.068492, 8.043999, 3.527579], [6.595658, 7.11193, 5.772501], [1.20532, 5.907299, 19.795065], [6.87463, 8.241754, 17.52711], [3.984036, 4.928453, 19.792251], [2.26983, 4.646503, 17.484284], [0.864309, 8.858482, 19.778197], [6.454408, 11.223137, 17.524678], [3.43959, 7.825451, 19.790187], [1.80105, 7.527422, 17.486373], [6.169368, 6.64156, 19.776758], [4.533843, 6.491931, 17.487101], [3.072218, 10.779943, 19.771572], [-0.063048, 2.829715, 17.498094], [5.813002, 9.606332, 19.698516], [4.087296, 9.370662, 17.524097], [1.193193, 5.975077, 15.153337], [6.842476, 8.296136, 12.882681], [3.911611, 4.897563, 15.152974], [2.22368, 4.661953, 12.829089], [8.111693, 11.430332, 15.153771], [6.422687, 11.186435, 12.885714], [3.490903, 7.805408, 15.165436], [1.823315, 7.562278, 12.856573], [6.215885, 6.705585, 15.16233], [4.540145, 6.459838, 12.854476], [1.610441, 3.088888, 15.147191], [-0.077485, 2.83894, 12.859143], [5.803078, 9.613374, 15.198992], [4.117118, 9.37044, 12.878221], [1.1508, 6.023824, 10.489539], [6.810273, 8.355185, 8.196971], [3.938573, 4.902101, 10.490473], [2.202853, 4.671443, 8.307307], [8.086581, 11.444427, 10.513223], [4.947034, 3.479848, 8.238973], [3.48463, 7.781857, 10.522981], [1.871212, 7.630661, 8.21696], [6.22986, 6.745132, 10.525959], [4.585191, 6.428981, 8.212094], [1.569593, 3.043765, 10.488038], [7.164786, 5.407169, 8.226761], [5.756097, 9.623677, 10.536661], [4.039347, 9.34314, 8.205838]]}, "relaxed_by_dft_angstrom": {"symbols": ["Ti", "Ti", "Ti", "Ti", "Ti", "Ti", "Ti", "Ti", "Ti", "Ti", "Ti", "Ti", "Ti", "Ti", "Ti", "Ti", "Ti", "Ti", "Ti", "Ti", "Ti", "Ti", "Ti", "Ti", "Ti", "Ti", "Ti", "Ti", "Ti", "Ti", "Ti", "Ti", "Ti", "Ti", "Ti", "Ti", "Ti", "Ti", "Ti", "Ti", "Ti", "Ti", "Ti", "Ti", "Ti", "Ti", "Ti", "Ti", "Ti", "Ti", "Ti", "Ti", "Ti", "Ti", "Ti", "Ti", "Ti", "Ti", "Ti", "Ti", "Ti", "Ti", "Ti", "Ti", "Ti", "Ti", "Ti", "Ti", "Ti", "Ti", "Ti", "Ti", "Ti", "Ti", "Ti", "Ti", "Ti", "Ti", "Ti", "Ti", "Ti", "Ti", "Nb", "Ti"], "cell": [[7.33775, 2.541871, 0.0], [1.46755, 7.625613, 0.0], [-0.807153, 4.109358, 27.962689]], "positions": [[0.011627, 4.528955, 22.200282], [5.83568, 6.237044, 24.508087], [1.458789, 7.136628, 22.220919], [-0.021087, 6.203826, 24.473861], [2.846525, 9.543442, 22.199977], [1.382962, 8.767979, 24.510096], [2.788854, 4.531477, 22.219094], [2.887359, 11.270199, 24.509247], [4.379359, 6.985216, 22.218931], [2.874513, 6.216728, 24.493], [5.811017, 9.60643, 22.296117], [4.31441, 8.735057, 24.473387], [7.237801, 12.207405, 22.200046], [5.808946, 11.342542, 24.473392], [-0.044766, 4.524662, 26.829245], [8.08747, 9.730254, 1.17497], [1.414029, 7.071668, 26.844173], [0.755856, 2.103655, 1.164654], [2.87415, 9.597597, 26.841906], [2.227196, 4.649766, 1.198696], [4.348103, 12.147003, 26.839082], [3.690169, 7.192083, 1.174149], [4.352037, 7.061097, 26.830372], [3.693192, 2.107061, 1.167058], [5.814603, 9.6046, 26.806363], [5.167121, 4.656871, 1.162674], [7.286395, 12.151103, 26.840941], [6.627956, 7.183126, 1.159797], [2.208904, 8.017494, 3.49442], [8.030194, 9.725763, 5.805101], [2.233541, 2.916558, 3.528954], [0.805421, 2.04263, 5.807323], [3.724339, 5.518642, 3.533415], [2.227127, 4.645517, 5.715408], [5.164915, 8.037314, 3.511321], [3.658485, 7.273036, 5.791944], [5.157508, 2.98417, 3.492753], [5.25848, 9.724864, 5.787773], [6.659009, 5.486389, 3.492087], [5.192873, 4.715568, 5.804192], [8.064748, 8.050437, 3.530109], [6.584213, 7.119396, 5.781616], [1.19738, 5.911121, 19.797759], [6.874386, 8.244531, 17.525637], [3.979156, 4.932309, 19.797391], [2.270644, 4.648354, 17.48648], [0.859406, 8.862823, 19.777026], [6.454668, 11.227919, 17.523764], [3.437661, 7.829561, 19.796106], [1.800286, 7.528553, 17.488196], [6.162648, 6.647662, 19.775988], [4.532108, 6.494529, 17.486594], [3.059736, 10.78754, 19.778247], [-0.062892, 2.833351, 17.5009], [5.806304, 9.614531, 19.697415], [4.08443, 9.372925, 17.525159], [1.19884, 5.97185, 15.155046], [6.846626, 8.288638, 12.885535], [3.910048, 4.901677, 15.154196], [2.232974, 4.654731, 12.820113], [8.117182, 11.42638, 15.156053], [6.427703, 11.190284, 12.886276], [3.485801, 7.802632, 15.165418], [1.816331, 7.557683, 12.846039], [6.211431, 6.700393, 15.163765], [4.544923, 6.469079, 12.846567], [1.608839, 3.094386, 15.149763], [-0.074285, 2.836549, 12.856674], [5.802833, 9.611857, 15.195615], [4.116429, 9.373178, 12.881622], [1.158772, 6.011901, 10.489544], [6.824785, 8.35215, 8.190427], [3.945749, 4.903522, 10.494354], [2.218885, 4.647368, 8.310124], [8.094804, 11.445278, 10.506132], [4.963256, 3.476504, 8.210374], [3.483079, 7.772912, 10.524169], [1.866634, 7.615306, 8.228066], [6.235451, 6.72887, 10.529628], [4.588965, 6.433688, 8.217821], [1.561099, 3.036079, 10.487421], [7.161346, 5.401629, 8.217105], [5.752772, 9.621179, 10.54321], [4.025655, 9.331936, 8.180292]]}}], "run_times": ["r²SCAN lattice constants in the DFT code (2 atoms): 86 s on 16 vCPUs (Intel Xeon).", "r²SCAN equation of state in the DFT code (2 atoms): 23 s on 16 vCPUs (Intel Xeon).", "vibrations with the learned potential PET-MAD (96 atoms): 45 s on 16 vCPUs (AMD EPYC).", "search for sites, and vibrations, with the learned potential PET-MAD, 4 runs (84 to 112 atoms): 98 to 384 s each on 16 vCPUs (AMD EPYC, Intel Xeon).", "r²SCAN relaxation, 14 runs (84 to 112 atoms): 31 to 883 s each on 16 vCPUs (AMD EPYC, Intel Xeon).", "search for the boundary's structure with the learned potential PET-MAD, 3 runs (84 to 112 atoms): 113 to 236 s each on 16 vCPUs (AMD EPYC, Intel Xeon)."]}